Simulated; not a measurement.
{"series": "On fluorides and fluorinated surfaces, AlCl(CH₃)₂ hands one Cl to a metal atom, and leaves with one of the surface's halogen atoms", "what_changes": "the surface", "about": "These values are gathered from the members' own records, and the series may have further members that aren't given here. A pair of members is compared in the methods that have both. The methods disagree on it if two put it in opposite orders, each by more than any stated margin, and it's otherwise too close to tell if one is within that margin. Signs are counted likewise. A percentage is null where the mean size is within the margin. Agreement between methods doesn't show that they're right.", "quantities": [{"quantity": "the barrier from the lowest earlier minimum on the surface to the saddle, in eV", "methods_and_checks": [{"for": ["CaF₂(111)", "CdF₂(111)", "GaF₃(01-12) at its fivefold site", "GaF₃(01-12) at its sixfold site", "GaN(0001), with three F for every four top Ga atoms", "HfF₄(-111)", "HfF₄(100)", "HfF₄(100) with one added HfF₄ unit", "InF₃(01-12)", "LaF₃(0001)", "LiF(100)", "MgF₂(110)", "NiF₂(110)", "ScF₃(100) at its fivefold site", "ScF₃(100) at its sixfold site", "SnF₄(001)", "YF₃(010)", "ZnF₂(110)", "ZnF₂(110) with one added ZnF₂ unit", "amorphous AlF₃", "amorphous AlOF", "amorphous Al₂O₃ with 7.2 F per nm²", "amorphous HfF₄", "amorphous HfOF₂", "amorphous HfO₂ with 6.7 F per nm²", "amorphous ZrF₄", "fluorinated bixbyite In₂O₃(111), with 3.4 F per nm²", "fluorinated monoclinic HfO₂(-111), with 18.3 F per nm²", "fluorinated monoclinic ZrO₂(-111), with 18.0 F per nm²", "fluorinated rutile SnO₂(110), with 9.3 F per nm²", "fluorinated wurtzite ZnO(10-10), with 11.9 F per nm²", "fluorinated α-Al₂O₃(0001), with 10.2 F per nm²", "fluorinated α-Al₂O₃(0001), with 15.3 F per nm²", "fluorinated β-Ga₂O₃(010), with 11.6 F per nm²", "α-AlF₃(01-12) at its fivefold site", "α-AlF₃(01-12) at its sixfold site", "α-AlF₃(01-12) with one added AlF₃ unit", "α-AlF₃(11-20)", "α-cristobalite SiO₂(101) with 4.9 F per nm²", "β-PbF₂(111)", "β-ZrF₄(-111)", "β-ZrF₄(100)", "β-ZrF₄(100) with one added ZrF₄ unit"], "about": "A model of a step in thermal atomic layer etching. Materials and reagents are varied systematically, so this pair needn't be a known or workable etch. A star marks what is bound to the surface. Each gas is the one written molecule, though some would condense or form dimers, as those of Al and Ga do strongly. Plane-wave PAW DFT on slabs in the DFT code, with no zero-point terms. A learned potential proposed the structures, r²SCAN+rVV10 converged them, and any other method is a single point on those. This sort missed our check against the temperatures at which chlorosilanes begin to exchange Cl for F on fluoride powders, which tests only an order. Over 14 cases, the path's highest point over the free reagent in r²SCAN+rVV10 put 16 of 22 like pairs (73%) in the measured order, where the mark was 75% and chance gives 50%. No other reagent or sort of surface was tested. Si(CH₃)₄, which doesn't react, lay above SiCl₄ on 5 of the 5 fluorides that have both values, where the mark was 5 of 6. No single step's measured barrier was found. RPBE has no dispersion term, so can put a state that dispersion binds, as it does a large adsorbed molecule, far too high. The methods' agreement is therefore also counted without it. A search with twice the effort and another seed led DFT to a highest saddle or a product over 0.1 eV lower in 8 of 28 repeated cases (by up to 1.19 eV), and to another sort of outcome in 3. On bare oxides alone, it found a lower one in 4 of 7. "}, {"for": ["amorphous SiO₂ with 4.1 F per nm²", "β-Si₃N₄(0001) with 6.0 F and 6.0 NH per nm²"], "about": "A model of a step in thermal atomic layer etching. Materials and reagents are varied systematically, so this pair needn't be a known or workable etch. A star marks what is bound to the surface. Each gas is the one written molecule, though some would condense or form dimers, as those of Al and Ga do strongly. Plane-wave PAW DFT on slabs in the DFT code, with no zero-point terms. A learned potential proposed the structures, r²SCAN+rVV10 converged them, and any other method is a single point on those. This sort missed our check against the temperatures at which chlorosilanes begin to exchange Cl for F on fluoride powders, which tests only an order. Over 14 cases, the path's highest point over the free reagent in r²SCAN+rVV10 put 16 of 22 like pairs (73%) in the measured order, where the mark was 75% and chance gives 50%. No other reagent or sort of surface was tested. Si(CH₃)₄, which doesn't react, lay above SiCl₄ on 5 of the 5 fluorides that have both values, where the mark was 5 of 6. No single step's measured barrier was found. RPBE has no dispersion term, so can put a state that dispersion binds, as it does a large adsorbed molecule, far too high. The methods' agreement is therefore also counted without it. A value “on a cluster” is a hybrid's on the slab, corrected to the named method on a cluster that is cut from it, and so isn't independent of that hybrid's. A search with twice the effort and another seed led DFT to a highest saddle or a product over 0.1 eV lower in 8 of 28 repeated cases (by up to 1.19 eV), and to another sort of outcome in 3. On bare oxides alone, it found a lower one in 4 of 7. "}], "members": [{"member": "CaF₂(111)", "note": "F* + AlCl(CH₃)₂ → Cl* + AlF(CH₃)₂. Al goes to a bridging F of the same Ca atom. The Al–F bond is already made at the path's start, and its forming may have a barrier. In r²SCAN+rVV10 this path's own products lie 0.5 eV above the saddle. In r²SCAN+rVV10 another proposed path, which wasn't followed, has a saddle 0.6 eV lower. Its own record lists a doubt.", "r²SCAN+rVV10": 0.91, "HSE06-D3(BJ)": 0.93, "rev-vdW-DF2": 0.85, "RPBE": 0.8, "ωB97M-V": 0.9}, {"member": "CdF₂(111)", "note": "F* + AlCl(CH₃)₂ → Cl* + AlF(CH₃)₂. Al goes to a bridging F of the same Cd atom. The path rises with no saddle."}, {"member": "GaF₃(01-12) at its fivefold site", "note": "F* + AlCl(CH₃)₂ → Cl* + AlF(CH₃)₂. Al goes to a terminal F that isn't bonded to that Ga atom. Once the gas had left, the ligand moved to another atom. The path rises with no saddle."}, {"member": "GaF₃(01-12) at its sixfold site", "note": "F* + AlCl(CH₃)₂ → Cl* + AlF(CH₃)₂. Al goes to a terminal F of the same Ga atom. The Al–F bond is already made at the path's start, and its forming may have a barrier. In r²SCAN+rVV10 this path's own products lie 0.9 eV above the saddle. Its own record lists a doubt.", "r²SCAN+rVV10": 0.99, "HSE06-D3(BJ)": 1.04, "rev-vdW-DF2": 0.88, "RPBE": 0.98, "ωB97M-V": 0.96}, {"member": "GaN(0001), with three F for every four top Ga atoms", "note": "F* + AlCl(CH₃)₂ → Cl* + AlF(CH₃)₂. Al goes to a bridging F that isn't bonded to that Ga atom. The path starts after a move of one of the surface's F, whose barrier is unknown. In r²SCAN+rVV10 this path's own products lie 2.6 eV above the saddle. Its own record lists a doubt. ", "r²SCAN+rVV10": 0.03, "HSE06-D3(BJ)": 0.03, "rev-vdW-DF2": 0.03, "RPBE": 0.07, "ωB97M-V": 0.02}, {"member": "HfF₄(-111)", "note": "F* + AlCl(CH₃)₂ → Cl* + AlF(CH₃)₂. Al goes to a terminal F of the same Hf atom. The Al–F bond is already made at the path's start, and its forming may have a barrier. In r²SCAN+rVV10 this path's own products lie 1.6 eV above the saddle.", "r²SCAN+rVV10": 0.13, "HSE06-D3(BJ)": 0.2, "rev-vdW-DF2": 0.19, "RPBE": 0.38, "ωB97M-V": 0.12}, {"member": "HfF₄(100)", "note": "F* + AlCl(CH₃)₂ → Cl* + AlF(CH₃)₂. Al goes to a terminal F of the same Hf atom. The Al–F bond is already made at the path's start, and its forming may have a barrier. In r²SCAN+rVV10 this path's own products lie 1.6 eV above the saddle.", "r²SCAN+rVV10": 0.29, "HSE06-D3(BJ)": 0.29, "rev-vdW-DF2": 0.22, "RPBE": 0.16, "ωB97M-V": 0.23}, {"member": "HfF₄(100) with one added HfF₄ unit", "note": "No reliable value was found."}, {"member": "InF₃(01-12)", "note": "F* + AlCl(CH₃)₂ → Cl* + AlF(CH₃)₂. Al goes to a bridging F of the same In atom. The Al–F bond is already made at the path's start, and its forming may have a barrier. In r²SCAN+rVV10 this path's own products lie 1.1 eV above the saddle. No path was converged up to one of its minima, so a higher saddle may lie there. Other bonds have also changed by the path's end. Another bond has changed by its saddle, so its barrier may be partly another reaction's. Its own record lists a doubt. It counts from the gas bound at another site. Its saddle is very loose, or another motion's. ", "r²SCAN+rVV10": 0.82, "HSE06-D3(BJ)": 0.99, "rev-vdW-DF2": 0.94, "RPBE": 1.44, "ωB97M-V": 0.85}, {"member": "LaF₃(0001)", "note": "F* + AlCl(CH₃)₂ → Cl* + AlF(CH₃)₂. Al goes to a bridging F of the same La atom. The Al–F bond is already made at the path's start, and its forming may have a barrier. In r²SCAN+rVV10 this path's own products lie 1.0 eV above the saddle. Its own record lists a doubt. Its saddle is very loose, or another motion's. ", "r²SCAN+rVV10": 0.57, "HSE06-D3(BJ)": 0.57, "rev-vdW-DF2": 0.47, "RPBE": 0.45, "ωB97M-V": 0.48}, {"member": "LiF(100)", "note": "F* + AlCl(CH₃)₂ → Cl* + AlF(CH₃)₂. Al goes to a bridging F of the same Li atom. The path rises with no saddle."}, {"member": "MgF₂(110)", "note": "F* + AlCl(CH₃)₂ → Cl* + AlF(CH₃)₂. Al goes to a bridging F that isn't bonded to that Mg atom. Once the gas had left, the ligand moved to another atom. The path rises with no saddle."}, {"member": "NiF₂(110)", "note": "F* + AlCl(CH₃)₂ → Cl* + AlF(CH₃)₂. Al goes to a bridging F that isn't bonded to that Ni atom. Once the gas had left, the ligand moved to another atom. The path rises with no saddle."}, {"member": "ScF₃(100) at its fivefold site", "note": "F* + AlCl(CH₃)₂ → Cl* + AlF(CH₃)₂. Al goes to a terminal F that isn't bonded to that Sc atom. DFT also followed a path whose top lies 1.20 eV lower. The path rises with no saddle."}, {"member": "ScF₃(100) at its sixfold site", "note": "F* + AlCl(CH₃)₂ → Cl* + AlF(CH₃)₂. Al goes to a terminal F of the same Sc atom. The Al–F bond is already made at the path's start, and its forming may have a barrier. In r²SCAN+rVV10 this path's own products lie 1.7 eV above the saddle.", "r²SCAN+rVV10": 0.48, "HSE06-D3(BJ)": 0.67, "rev-vdW-DF2": 0.58, "RPBE": 0.82, "ωB97M-V": 0.44}, {"member": "SnF₄(001)", "note": "F* + AlCl(CH₃)₂ → Cl* + AlF(CH₃)₂. Al goes to a terminal F of the same Sn atom. The path starts after a move of one of the surface's F, whose barrier is unknown. In r²SCAN+rVV10 this path's own products lie 0.7 eV above the saddle. Its own record lists a doubt.", "r²SCAN+rVV10": 0.28, "HSE06-D3(BJ)": 0.32, "rev-vdW-DF2": 0.34, "RPBE": 0.59}, {"member": "YF₃(010)", "note": "F* + AlCl(CH₃)₂ → Cl* + AlF(CH₃)₂. Al goes to a bridging F of the same Y atom. The Al–F bond is already made at the path's start, and its forming may have a barrier. In r²SCAN+rVV10 this path's own products lie 1.2 eV above the saddle.", "r²SCAN+rVV10": 0.33, "HSE06-D3(BJ)": 0.37, "rev-vdW-DF2": 0.33, "RPBE": 0.48, "ωB97M-V": 0.28}, {"member": "ZnF₂(110)", "note": "F* + AlCl(CH₃)₂ → Cl* + AlF(CH₃)₂. Al goes to a bridging F of the same Zn atom. The Al–F bond is already made at the path's start, and its forming may have a barrier. In r²SCAN+rVV10 this path's own products lie 2.0 eV above the saddle. Its own record lists a doubt.", "r²SCAN+rVV10": 0.37, "HSE06-D3(BJ)": 0.41, "rev-vdW-DF2": 0.34, "RPBE": 0.4, "ωB97M-V": 0.35}, {"member": "ZnF₂(110) with one added ZnF₂ unit", "note": "F* + AlCl(CH₃)₂ → Cl* + AlF(CH₃)₂. Al goes to a bridging F of the same Zn atom. The Al–F bond is already made at the path's start, and its forming may have a barrier. In r²SCAN+rVV10 this path's own products lie 1.8 eV above the saddle. Its own record lists a doubt.", "r²SCAN+rVV10": 0.42, "HSE06-D3(BJ)": 0.35, "rev-vdW-DF2": 0.28, "RPBE": 0.13, "ωB97M-V": 0.31}, {"member": "amorphous AlF₃", "note": "F* + AlCl(CH₃)₂ → Cl* + AlF(CH₃)₂. Al goes to a terminal F of the same Al atom. The Al–F bond is already made at the path's start, and its forming may have a barrier. In r²SCAN+rVV10 this path's own products lie 1.2 eV above the saddle. No path was converged up to one of its minima, so a higher saddle may lie there. Its own record lists a doubt. It counts from the gas bound at another site.", "r²SCAN+rVV10": 0.99, "HSE06-D3(BJ)": 1.05, "rev-vdW-DF2": 0.92, "RPBE": 0.86, "ωB97M-V": 0.94}, {"member": "amorphous AlOF", "note": "No reliable value was found."}, {"member": "amorphous Al₂O₃ with 7.2 F per nm²", "note": "F* + AlCl(CH₃)₂ → Cl* + AlF(CH₃)₂. Al goes to a terminal F of the same Al atom. The Al–F bond is already made at the path's start, and its forming may have a barrier. The path starts after a move of one of the surface's F, whose barrier is unknown. In r²SCAN+rVV10 this path's own products lie 1.2 eV above the saddle. No path was converged up to one of its minima, so a higher saddle may lie there. It's on the prepared surface, which can rebuild to a lower form. Its own record lists a doubt.", "r²SCAN+rVV10": 0.8, "HSE06-D3(BJ)": 0.85, "rev-vdW-DF2": 0.73, "RPBE": 0.75, "ωB97M-V": 0.78}, {"member": "amorphous HfF₄", "note": "F* + AlCl(CH₃)₂ → Cl* + AlF(CH₃)₂. Al goes to a terminal F of the same Hf atom. A path with no barrier was found."}, {"member": "amorphous HfOF₂", "note": "F* + AlCl(CH₃)₂ → Cl* + AlF(CH₃)₂. Al goes to a terminal F of the same Hf atom. The Al–F bond is already made at the path's start, and its forming may have a barrier. In r²SCAN+rVV10 this path's own products lie 1.4 eV above the saddle. No path was converged up to one of its minima, so a higher saddle may lie there. Its starting surface lies 0.2 eV above its lowest form. Its own record lists a doubt. It counts from the gas bound at another site. Its saddle is very loose, or another motion's.", "r²SCAN+rVV10": 0.64, "HSE06-D3(BJ)": 0.71, "rev-vdW-DF2": 0.57, "RPBE": 0.26, "ωB97M-V": 0.65}, {"member": "amorphous HfO₂ with 6.7 F per nm²", "note": "F* + AlCl(CH₃)₂ → Cl* + AlF(CH₃)₂. Al goes to a terminal F of the same Hf atom. The Al–F bond is already made at the path's start, and its forming may have a barrier. In r²SCAN+rVV10 this path's own products lie 1.3 eV above the saddle. No path was converged up to one of its minima, so a higher saddle may lie there. The whole face can rebuild to a lower form. Its starting surface lies 0.2 eV above its lowest form. Its own record lists a doubt. It counts from the gas bound at another site.", "r²SCAN+rVV10": 0.75, "HSE06-D3(BJ)": 1.01, "rev-vdW-DF2": 0.82, "RPBE": 0.71, "ωB97M-V": 0.83}, {"member": "amorphous SiO₂ with 4.1 F per nm²", "note": "F* + AlCl(CH₃)₂ → Cl* + AlF(CH₃)₂. Al goes to a terminal F of the same Si atom. The Al–F bond is already made at the path's start, and its forming may have a barrier. In r²SCAN+rVV10 this path's own products lie 0.1 eV above the saddle. It's on the prepared surface, which can rebuild to a lower form. Its own record lists a doubt.", "r²SCAN+rVV10": 1.04, "CCSD(T) on a cluster": 1.18, "HSE06-D3(BJ)": 1.1, "rev-vdW-DF2": 0.96, "RPBE": 0.68, "ωB97M-V": 1.1}, {"member": "amorphous ZrF₄", "note": "F* + AlCl(CH₃)₂ → Cl* + AlF(CH₃)₂. Al goes to a terminal F of the same Zr atom. The Al–F bond is already made at the path's start, and its forming may have a barrier. In r²SCAN+rVV10 this path's own products lie 1.1 eV above the saddle. Its own record lists a doubt.", "r²SCAN+rVV10": 0.53, "HSE06-D3(BJ)": 0.54, "rev-vdW-DF2": 0.42, "RPBE": 0.21, "ωB97M-V": 0.52}, {"member": "fluorinated bixbyite In₂O₃(111), with 3.4 F per nm²", "note": "F* + AlCl(CH₃)₂ → Cl* + AlF(CH₃)₂. Al goes to a bridging F of the same In atom. The Al–F bond is already made at the path's start, and its forming may have a barrier. In r²SCAN+rVV10 this path's own products lie 0.4 eV above the saddle. No path was converged up to one of its minima, so a higher saddle may lie there. Its own record lists a doubt. Its saddle is very loose, or another motion's.", "r²SCAN+rVV10": 1.34, "HSE06-D3(BJ)": 1.37, "rev-vdW-DF2": 1.24, "RPBE": 1.29, "ωB97M-V": 1.3}, {"member": "fluorinated monoclinic HfO₂(-111), with 18.3 F per nm²", "note": "F* + AlCl(CH₃)₂ → Cl* + AlF(CH₃)₂. Al goes to a bridging F that isn't bonded to that Hf atom. In r²SCAN+rVV10 this path's own products lie 0.8 eV above the saddle. In r²SCAN+rVV10 another proposed path, which the kept run didn't follow, has a saddle 0.6 eV lower. Once the gas had left, the ligand moved to another atom. It's on the prepared surface, which can rebuild to a lower form. Its own record lists a doubt. ", "r²SCAN+rVV10": 0.75, "HSE06-D3(BJ)": 0.86, "rev-vdW-DF2": 0.75, "RPBE": 0.92, "ωB97M-V": 0.71}, {"member": "fluorinated monoclinic ZrO₂(-111), with 18.0 F per nm²", "note": "F* + AlCl(CH₃)₂ → Cl* + AlF(CH₃)₂. Al goes to a terminal F of the same Zr atom. The Al–F bond is already made at the path's start, and its forming may have a barrier. In r²SCAN+rVV10 this path's own products lie 1.7 eV above the saddle. It's on the prepared surface, which can rebuild to a lower form. Its own record lists a doubt. It counts from the gas bound at another site.", "r²SCAN+rVV10": 0.79, "HSE06-D3(BJ)": 0.87, "rev-vdW-DF2": 0.72, "RPBE": 0.73, "ωB97M-V": 0.75}, {"member": "fluorinated rutile SnO₂(110), with 9.3 F per nm²", "note": "F* + AlCl(CH₃)₂ → Cl* + AlF(CH₃)₂. Al goes to a terminal F of the same Sn atom. Another pose relaxed to a reacted state, so there may be an easier way. The Al–F bond is already made at the path's start, and its forming may have a barrier. In r²SCAN+rVV10 this path's own products lie 0.4 eV above the saddle. The gap all but closes on the way. Only a part of the step has a saddle."}, {"member": "fluorinated wurtzite ZnO(10-10), with 11.9 F per nm²", "note": "F* + AlCl(CH₃)₂ → Cl* + AlF(CH₃)₂. Al goes to a bridging F of the same Zn atom. The Al–F bond is already made at the path's start, and its forming may have a barrier. In r²SCAN+rVV10 this path's own products lie 1.3 eV above the saddle. It's on the prepared surface, which can rebuild to a lower form.", "r²SCAN+rVV10": 0.02, "HSE06-D3(BJ)": 0.05, "rev-vdW-DF2": 0.04, "RPBE": 0.14}, {"member": "fluorinated α-Al₂O₃(0001), with 10.2 F per nm²", "note": "F* + AlCl(CH₃)₂ → Cl* + AlF(CH₃)₂. Al goes to a terminal F of the same Al atom. The Al–F bond is already made at the path's start, and its forming may have a barrier. In r²SCAN+rVV10 this path's own products lie 1.6 eV above the saddle. It's on the prepared surface, which can rebuild to a lower form. Its own record lists a doubt.", "r²SCAN+rVV10": 0.12, "HSE06-D3(BJ)": 0.15, "rev-vdW-DF2": 0.14, "RPBE": 0.22, "ωB97M-V": 0.09}, {"member": "fluorinated α-Al₂O₃(0001), with 15.3 F per nm²", "note": "F* + AlCl(CH₃)₂ → Cl* + AlF(CH₃)₂. Al goes to a bridging F of the same Al atom. The path also pulls the metal atom from its site. In r²SCAN+rVV10 this path's own products lie 1.6 eV above the saddle. Its path ends far above the lowest product."}, {"member": "fluorinated β-Ga₂O₃(010), with 11.6 F per nm²", "note": "F* + AlCl(CH₃)₂ → Cl* + AlF(CH₃)₂. Al goes to a terminal F that isn't bonded to that Ga atom. The Al–F bond is already made at the path's start, and its forming may have a barrier. In r²SCAN+rVV10 this path's own products lie 1.4 eV above the saddle. Once the gas had left, the ligand moved to another atom. It's on the prepared surface, which can rebuild to a lower form.", "r²SCAN+rVV10": 0.44, "HSE06-D3(BJ)": 0.45, "rev-vdW-DF2": 0.39, "RPBE": 0.41, "ωB97M-V": 0.36}, {"member": "α-AlF₃(01-12) at its fivefold site", "note": "F* + AlCl(CH₃)₂ → Cl* + AlF(CH₃)₂. Al goes to a terminal F that isn't bonded to that Al atom. Once the gas had left, the ligand moved to another atom. The path rises with no saddle."}, {"member": "α-AlF₃(01-12) at its sixfold site", "note": "F* + AlCl(CH₃)₂ → Cl* + AlF(CH₃)₂. Al goes to a terminal F of the same Al atom. The Al–F bond is already made at the path's start, and its forming may have a barrier. In r²SCAN+rVV10 this path's own products lie 1.1 eV above the saddle. In r²SCAN+rVV10 another proposed path, which wasn't followed, has a saddle 0.2 eV lower. Its own record lists a doubt.", "r²SCAN+rVV10": 1.28, "HSE06-D3(BJ)": 1.32, "rev-vdW-DF2": 1.17, "RPBE": 1.22, "ωB97M-V": 1.24}, {"member": "α-AlF₃(01-12) with one added AlF₃ unit", "note": "No reliable value was found."}, {"member": "α-AlF₃(11-20)", "note": "F* + AlCl(CH₃)₂ → Cl* + AlF(CH₃)₂. Al goes to a terminal F of the same Al atom. The Al–F bond is already made at the path's start, and its forming may have a barrier. In r²SCAN+rVV10 this path's own products lie 1.9 eV above the saddle. No path was converged up to one of its minima, so a higher saddle may lie there. Its own record lists a doubt. In the adsorbed complex the gas's Cl is on a neighbouring Al. In r²SCAN+rVV10 0.43 eV of the barrier, or 77%, is its rearrangement from there to the path's start.", "r²SCAN+rVV10": 0.56, "HSE06-D3(BJ)": 0.52, "rev-vdW-DF2": 0.48, "RPBE": 0.41, "ωB97M-V": 0.49}, {"member": "α-cristobalite SiO₂(101) with 4.9 F per nm²", "note": "F* + AlCl(CH₃)₂ → Cl* + AlF(CH₃)₂. Al goes to a terminal F of the same Si atom. The Al–F bond is already made at the path's start, and its forming may have a barrier. In r²SCAN+rVV10 this path's own products lie 0.2 eV above the saddle. Only a part of the step has a saddle."}, {"member": "β-PbF₂(111)", "note": "F* + AlCl(CH₃)₂ → Cl* + AlF(CH₃)₂. Al goes to a bridging F that isn't bonded to that Pb atom. With a first anionic ligand this site rebuilds locally, which in three cases gained only 0.1 to 0.2 eV in r²SCAN+rVV10. The other methods probably differ mostly over that, and not over the exchange. The vacancy rebuilds likewise. It's on the prepared surface, which can rebuild to a lower form. The path rises with no saddle."}, {"member": "β-Si₃N₄(0001) with 6.0 F and 6.0 NH per nm²", "note": "F* + AlCl(CH₃)₂ → Cl* + AlF(CH₃)₂. Al goes to a terminal F of the same Si atom. The Al–F bond is already made at the path's start, and its forming may have a barrier. Its own record lists a doubt.", "r²SCAN+rVV10": 1.55, "CCSD(T) on a cluster": 1.67, "HSE06-D3(BJ)": 1.59, "rev-vdW-DF2": 1.42, "RPBE": 1.59, "ωB97M-V": 1.57}, {"member": "β-ZrF₄(-111)", "note": "No reliable value was found."}, {"member": "β-ZrF₄(100)", "note": "F* + AlCl(CH₃)₂ → Cl* + AlF(CH₃)₂. Al goes to a terminal F of the same Zr atom. The Al–F bond is already made at the path's start, and its forming may have a barrier. In r²SCAN+rVV10 this path's own products lie 1.5 eV above the saddle. Its own record lists a doubt.", "r²SCAN+rVV10": 0.31, "HSE06-D3(BJ)": 0.34, "rev-vdW-DF2": 0.25, "RPBE": 0.2, "ωB97M-V": 0.28}, {"member": "β-ZrF₄(100) with one added ZrF₄ unit", "note": "No reliable value was found."}], "agreement": {"margin": 0.03, "all methods but RPBE and CCSD(T) on a cluster": {"on_each_member's_sign": {"agree": 26, "disagree": 0, "too_close_to_tell": 2}, "on_each_pair's_order": {"agree": 337, "disagree": 12, "too_close_to_tell": 29}}, "all methods": {"on_each_member's_sign": {"agree": 26, "disagree": 0, "too_close_to_tell": 2}, "on_each_pair's_order": {"agree": 289, "disagree": 59, "too_close_to_tell": 30}}, "HSE06-D3(BJ) against r²SCAN+rVV10": {"on_each_member's_sign": {"agree": 26, "disagree": 0, "too_close_to_tell": 2}, "on_each_pair's_order": {"agree": 348, "disagree": 8, "too_close_to_tell": 22}, "mean_difference": 0.0507, "mean_absolute_difference_as_percent_of_the_mean_size": 9.4, "mean_absolute_difference_in_changes_between_members_as_percent_of_their_mean_size": 14.8}, "rev-vdW-DF2 against r²SCAN+rVV10": {"on_each_member's_sign": {"agree": 26, "disagree": 0, "too_close_to_tell": 2}, "on_each_pair's_order": {"agree": 341, "disagree": 10, "too_close_to_tell": 27}, "mean_difference": -0.0379, "mean_absolute_difference_as_percent_of_the_mean_size": 11.2, "mean_absolute_difference_in_changes_between_members_as_percent_of_their_mean_size": 17.7}, "ωB97M-V against r²SCAN+rVV10": {"on_each_member's_sign": {"agree": 25, "disagree": 0, "too_close_to_tell": 1}, "on_each_pair's_order": {"agree": 306, "disagree": 4, "too_close_to_tell": 15}, "mean_difference": -0.0262, "mean_absolute_difference_as_percent_of_the_mean_size": 6.3, "mean_absolute_difference_in_changes_between_members_as_percent_of_their_mean_size": 10.7}, "RPBE against r²SCAN+rVV10": {"on_each_member's_sign": {"agree": 26, "disagree": 0, "too_close_to_tell": 2}, "on_each_pair's_order": {"agree": 295, "disagree": 53, "too_close_to_tell": 30}, "mean_difference": -0.00821, "mean_absolute_difference_as_percent_of_the_mean_size": 26.1, "mean_absolute_difference_in_changes_between_members_as_percent_of_their_mean_size": 53.2}, "CCSD(T) on a cluster against r²SCAN+rVV10": {"on_each_member's_sign": {"agree": 2, "disagree": 0}, "on_each_pair's_order": {"agree": 1, "disagree": 0}, "mean_difference": 0.13, "mean_absolute_difference_as_percent_of_the_mean_size": 10.0, "mean_absolute_difference_in_changes_between_members_as_percent_of_their_mean_size": 3.9}}}, {"quantity": "the largest rise on the whole way from the reactants to the products, any desorption included, in eV", "methods_and_checks": [{"for": ["CaF₂(111)", "CdF₂(111)", "GaF₃(01-12) at its fivefold site", "GaF₃(01-12) at its sixfold site", "GaN(0001), with three F for every four top Ga atoms", "HfF₄(-111)", "HfF₄(100)", "HfF₄(100) with one added HfF₄ unit", "InF₃(01-12)", "LaF₃(0001)", "LiF(100)", "MgF₂(110)", "NiF₂(110)", "ScF₃(100) at its fivefold site", "ScF₃(100) at its sixfold site", "SnF₄(001)", "YF₃(010)", "ZnF₂(110)", "ZnF₂(110) with one added ZnF₂ unit", "amorphous AlF₃", "amorphous AlOF", "amorphous Al₂O₃ with 7.2 F per nm²", "amorphous HfF₄", "amorphous HfOF₂", "amorphous HfO₂ with 6.7 F per nm²", "amorphous ZrF₄", "fluorinated bixbyite In₂O₃(111), with 3.4 F per nm²", "fluorinated monoclinic HfO₂(-111), with 18.3 F per nm²", "fluorinated monoclinic ZrO₂(-111), with 18.0 F per nm²", "fluorinated rutile SnO₂(110), with 9.3 F per nm²", "fluorinated wurtzite ZnO(10-10), with 11.9 F per nm²", "fluorinated α-Al₂O₃(0001), with 10.2 F per nm²", "fluorinated α-Al₂O₃(0001), with 15.3 F per nm²", "fluorinated β-Ga₂O₃(010), with 11.6 F per nm²", "α-AlF₃(01-12) at its fivefold site", "α-AlF₃(01-12) at its sixfold site", "α-AlF₃(01-12) with one added AlF₃ unit", "α-AlF₃(11-20)", "α-cristobalite SiO₂(101) with 4.9 F per nm²", "β-PbF₂(111)", "β-ZrF₄(-111)", "β-ZrF₄(100)", "β-ZrF₄(100) with one added ZrF₄ unit"], "about": "A model of a step in thermal atomic layer etching. Materials and reagents are varied systematically, so this pair needn't be a known or workable etch. A star marks what is bound to the surface. Each gas is the one written molecule, though some would condense or form dimers, as those of Al and Ga do strongly. Plane-wave PAW DFT on slabs in the DFT code, with no zero-point terms. A learned potential proposed the structures, r²SCAN+rVV10 converged them, and any other method is a single point on those. This sort missed our check against the temperatures at which chlorosilanes begin to exchange Cl for F on fluoride powders, which tests only an order. Over 14 cases, the path's highest point over the free reagent in r²SCAN+rVV10 put 16 of 22 like pairs (73%) in the measured order, where the mark was 75% and chance gives 50%. No other reagent or sort of surface was tested. Si(CH₃)₄, which doesn't react, lay above SiCl₄ on 5 of the 5 fluorides that have both values, where the mark was 5 of 6. No single step's measured barrier was found. RPBE has no dispersion term, so can put a state that dispersion binds, as it does a large adsorbed molecule, far too high. The methods' agreement is therefore also counted without it. A search with twice the effort and another seed led DFT to a highest saddle or a product over 0.1 eV lower in 8 of 28 repeated cases (by up to 1.19 eV), and to another sort of outcome in 3. On bare oxides alone, it found a lower one in 4 of 7. "}, {"for": ["amorphous SiO₂ with 4.1 F per nm²", "β-Si₃N₄(0001) with 6.0 F and 6.0 NH per nm²"], "about": "A model of a step in thermal atomic layer etching. Materials and reagents are varied systematically, so this pair needn't be a known or workable etch. A star marks what is bound to the surface. Each gas is the one written molecule, though some would condense or form dimers, as those of Al and Ga do strongly. Plane-wave PAW DFT on slabs in the DFT code, with no zero-point terms. A learned potential proposed the structures, r²SCAN+rVV10 converged them, and any other method is a single point on those. This sort missed our check against the temperatures at which chlorosilanes begin to exchange Cl for F on fluoride powders, which tests only an order. Over 14 cases, the path's highest point over the free reagent in r²SCAN+rVV10 put 16 of 22 like pairs (73%) in the measured order, where the mark was 75% and chance gives 50%. No other reagent or sort of surface was tested. Si(CH₃)₄, which doesn't react, lay above SiCl₄ on 5 of the 5 fluorides that have both values, where the mark was 5 of 6. No single step's measured barrier was found. RPBE has no dispersion term, so can put a state that dispersion binds, as it does a large adsorbed molecule, far too high. The methods' agreement is therefore also counted without it. A value “on a cluster” is a hybrid's on the slab, corrected to the named method on a cluster that is cut from it, and so isn't independent of that hybrid's. A search with twice the effort and another seed led DFT to a highest saddle or a product over 0.1 eV lower in 8 of 28 repeated cases (by up to 1.19 eV), and to another sort of outcome in 3. On bare oxides alone, it found a lower one in 4 of 7. "}], "members": [{"member": "CaF₂(111)", "note": "F* + AlCl(CH₃)₂ → Cl* + AlF(CH₃)₂. Al goes to a bridging F of the same Ca atom. The Al–F bond is already made at the path's start, and its forming may have a barrier. In r²SCAN+rVV10 this path's own products lie 0.5 eV above the saddle. In r²SCAN+rVV10 another proposed path, which wasn't followed, has a saddle 0.6 eV lower. Its own record lists a doubt.", "r²SCAN+rVV10": 1.9, "HSE06-D3(BJ)": 1.93, "rev-vdW-DF2": 1.58, "RPBE": 0.81, "ωB97M-V": 1.79}, {"member": "CdF₂(111)", "note": "F* + AlCl(CH₃)₂ → Cl* + AlF(CH₃)₂. Al goes to a bridging F of the same Cd atom. In r²SCAN+rVV10 it is the leaving molecule's desorption (with any later settling of the surface), after the exchange, from the most strongly bound state that a separate search found, into which no path was calculated. Along the path alone it's 1.07 eV. No saddle was found on its path.", "r²SCAN+rVV10": 2.04, "HSE06-D3(BJ)": 1.99, "rev-vdW-DF2": 1.66, "RPBE": 0.85, "ωB97M-V": 1.92}, {"member": "GaF₃(01-12) at its fivefold site", "note": "F* + AlCl(CH₃)₂ → Cl* + AlF(CH₃)₂. Al goes to a terminal F that isn't bonded to that Ga atom. Once the gas had left, the ligand moved to another atom. In r²SCAN+rVV10 it is the leaving molecule's desorption (with any later settling of the surface), after the exchange, from the most strongly bound state that a separate search found, into which no path was calculated. Along the path alone it's 1.90 eV. No saddle was found on its path.", "r²SCAN+rVV10": 2.67, "HSE06-D3(BJ)": 2.48, "rev-vdW-DF2": 2.23, "RPBE": 1.36, "ωB97M-V": 2.57}, {"member": "GaF₃(01-12) at its sixfold site", "note": "F* + AlCl(CH₃)₂ → Cl* + AlF(CH₃)₂. Al goes to a terminal F of the same Ga atom. The Al–F bond is already made at the path's start, and its forming may have a barrier. In r²SCAN+rVV10 this path's own products lie 0.9 eV above the saddle. Its own record lists a doubt.", "r²SCAN+rVV10": 2.66, "HSE06-D3(BJ)": 2.46, "rev-vdW-DF2": 2.22, "RPBE": 1.31, "ωB97M-V": 2.57}, {"member": "GaN(0001), with three F for every four top Ga atoms", "note": "F* + AlCl(CH₃)₂ → Cl* + AlF(CH₃)₂. Al goes to a bridging F that isn't bonded to that Ga atom. The path starts after a move of one of the surface's F, whose barrier is unknown. In r²SCAN+rVV10 this path's own products lie 2.6 eV above the saddle. In r²SCAN+rVV10 it is the leaving molecule's desorption (with any later settling of the surface), after the exchange, from the most strongly bound state that a separate search found, into which no path was calculated. Along the path alone it's 3.31 eV. Its own record lists a doubt. ", "r²SCAN+rVV10": 3.5, "HSE06-D3(BJ)": 3.64, "rev-vdW-DF2": 2.9, "RPBE": 1.86, "ωB97M-V": 3.43}, {"member": "HfF₄(-111)", "note": "F* + AlCl(CH₃)₂ → Cl* + AlF(CH₃)₂. Al goes to a terminal F of the same Hf atom. The Al–F bond is already made at the path's start, and its forming may have a barrier. In r²SCAN+rVV10 this path's own products lie 1.6 eV above the saddle. In r²SCAN+rVV10 it is the leaving molecule's desorption (with any later settling of the surface), after the exchange, from the most strongly bound state that a separate search found, into which no path was calculated. Along the path alone it's 1.74 eV.", "r²SCAN+rVV10": 1.84, "HSE06-D3(BJ)": 1.72, "rev-vdW-DF2": 1.51, "RPBE": 0.79, "ωB97M-V": 1.78}, {"member": "HfF₄(100)", "note": "F* + AlCl(CH₃)₂ → Cl* + AlF(CH₃)₂. Al goes to a terminal F of the same Hf atom. The Al–F bond is already made at the path's start, and its forming may have a barrier. In r²SCAN+rVV10 this path's own products lie 1.6 eV above the saddle. In r²SCAN+rVV10 it is the leaving molecule's desorption (with any later settling of the surface), after the exchange, from the most strongly bound state that a separate search found, into which no path was calculated. Along the path alone it's 1.87 eV.", "r²SCAN+rVV10": 2.06, "HSE06-D3(BJ)": 1.91, "rev-vdW-DF2": 1.6, "RPBE": 0.48, "ωB97M-V": 2.02}, {"member": "HfF₄(100) with one added HfF₄ unit", "note": "F* + AlCl(CH₃)₂ → Cl* + AlF(CH₃)₂. Al goes to a terminal F of the same Hf atom. Another pose relaxed to a reacted state, so there may be an easier way. The Al–F bond is already made at the path's start, and its forming may have a barrier. In r²SCAN+rVV10 this path's own products lie 1.4 eV above the saddle. Its starting surface lies 0.1 eV above its lowest form. In r²SCAN+rVV10 it is the leaving molecule's desorption (with any later settling of the surface), after the exchange, from the most strongly bound state that was found, into which no path was calculated. Along the path alone it's 1.98 eV. Its own record lists a doubt.", "r²SCAN+rVV10": 2.48, "HSE06-D3(BJ)": 2.28, "rev-vdW-DF2": 1.99, "RPBE": 0.89, "ωB97M-V": 2.43}, {"member": "InF₃(01-12)", "note": "F* + AlCl(CH₃)₂ → Cl* + AlF(CH₃)₂. Al goes to a bridging F of the same In atom. The Al–F bond is already made at the path's start, and its forming may have a barrier. In r²SCAN+rVV10 this path's own products lie 1.1 eV above the saddle. No path was converged up to one of its minima, so a higher saddle may lie there. Other bonds have also changed by the path's end. Another bond has changed by its saddle, so its barrier may be partly another reaction's. Other bonds changed too, so its value isn't this step's."}, {"member": "LaF₃(0001)", "note": "F* + AlCl(CH₃)₂ → Cl* + AlF(CH₃)₂. Al goes to a bridging F of the same La atom. The Al–F bond is already made at the path's start, and its forming may have a barrier. In r²SCAN+rVV10 this path's own products lie 1.0 eV above the saddle. Its own record lists a doubt. ", "r²SCAN+rVV10": 2.14, "HSE06-D3(BJ)": 2.15, "rev-vdW-DF2": 1.81, "RPBE": 0.9, "ωB97M-V": 2.11}, {"member": "LiF(100)", "note": "F* + AlCl(CH₃)₂ → Cl* + AlF(CH₃)₂. Al goes to a bridging F of the same Li atom. No saddle was found on its path.", "r²SCAN+rVV10": 1.52, "HSE06-D3(BJ)": 1.6, "rev-vdW-DF2": 1.31, "RPBE": 0.7, "ωB97M-V": 1.42}, {"member": "MgF₂(110)", "note": "F* + AlCl(CH₃)₂ → Cl* + AlF(CH₃)₂. Al goes to a bridging F that isn't bonded to that Mg atom. Once the gas had left, the ligand moved to another atom. The path was followed only to where the leaving halogen is still bonded to the surface, so a saddle may follow, and the rise may be larger. In r²SCAN+rVV10 it is the leaving molecule's desorption (with any later settling of the surface), after the exchange, from the most strongly bound state that a separate search found, into which no path was calculated. Along the path alone it's 2.10 eV. No saddle was found on its path. Its own record lists a doubt.", "r²SCAN+rVV10": 2.29, "HSE06-D3(BJ)": 2.24, "rev-vdW-DF2": 1.95, "RPBE": 1.19, "ωB97M-V": 2.2}, {"member": "NiF₂(110)", "note": "F* + AlCl(CH₃)₂ → Cl* + AlF(CH₃)₂. Al goes to a bridging F that isn't bonded to that Ni atom. Once the gas had left, the ligand moved to another atom. The path was followed only to where the leaving halogen is still bonded to the surface, so a saddle may follow, and the rise may be larger. In r²SCAN+rVV10 it is the leaving molecule's desorption (with any later settling of the surface), after the exchange, from the most strongly bound state that a separate search found, into which no path was calculated. Along the path alone it's 1.78 eV. No saddle was found on its path. Its own record lists a doubt.", "r²SCAN+rVV10": 2.33, "HSE06-D3(BJ)": 2.15, "rev-vdW-DF2": 1.92, "RPBE": 1.07}, {"member": "ScF₃(100) at its fivefold site", "note": "F* + AlCl(CH₃)₂ → Cl* + AlF(CH₃)₂. Al goes to a terminal F that isn't bonded to that Sc atom. DFT also followed a path whose top lies 1.20 eV lower. In r²SCAN+rVV10 it is the leaving molecule's desorption (with any later settling of the surface), after the exchange, from the most strongly bound state that a separate search found, into which no path was calculated. Along the path alone it's 2.17 eV. No saddle was found on its path. Its own record lists a doubt.", "r²SCAN+rVV10": 2.61, "HSE06-D3(BJ)": 2.55, "rev-vdW-DF2": 2.25, "RPBE": 1.57, "ωB97M-V": 2.6}, {"member": "ScF₃(100) at its sixfold site", "note": "F* + AlCl(CH₃)₂ → Cl* + AlF(CH₃)₂. Al goes to a terminal F of the same Sc atom. The Al–F bond is already made at the path's start, and its forming may have a barrier. In r²SCAN+rVV10 this path's own products lie 1.7 eV above the saddle.", "r²SCAN+rVV10": 2.56, "HSE06-D3(BJ)": 2.48, "rev-vdW-DF2": 2.16, "RPBE": 1.37, "ωB97M-V": 2.54}, {"member": "SnF₄(001)", "note": "F* + AlCl(CH₃)₂ → Cl* + AlF(CH₃)₂. Al goes to a terminal F of the same Sn atom. The path starts after a move of one of the surface's F, whose barrier is unknown. In r²SCAN+rVV10 this path's own products lie 0.7 eV above the saddle. Its own record lists a doubt.", "r²SCAN+rVV10": 1.25, "HSE06-D3(BJ)": 1.06, "rev-vdW-DF2": 1.02, "RPBE": 0.59}, {"member": "YF₃(010)", "note": "F* + AlCl(CH₃)₂ → Cl* + AlF(CH₃)₂. Al goes to a bridging F of the same Y atom. The Al–F bond is already made at the path's start, and its forming may have a barrier. In r²SCAN+rVV10 this path's own products lie 1.2 eV above the saddle.", "r²SCAN+rVV10": 1.99, "HSE06-D3(BJ)": 1.88, "rev-vdW-DF2": 1.62, "RPBE": 0.61, "ωB97M-V": 1.93}, {"member": "ZnF₂(110)", "note": "F* + AlCl(CH₃)₂ → Cl* + AlF(CH₃)₂. Al goes to a bridging F of the same Zn atom. The Al–F bond is already made at the path's start, and its forming may have a barrier. In r²SCAN+rVV10 this path's own products lie 2.0 eV above the saddle. Its path ends far above the lowest product."}, {"member": "ZnF₂(110) with one added ZnF₂ unit", "note": "F* + AlCl(CH₃)₂ → Cl* + AlF(CH₃)₂. Al goes to a bridging F of the same Zn atom. The Al–F bond is already made at the path's start, and its forming may have a barrier. In r²SCAN+rVV10 this path's own products lie 1.8 eV above the saddle. Its path ends far above the lowest product."}, {"member": "amorphous AlF₃", "note": "F* + AlCl(CH₃)₂ → Cl* + AlF(CH₃)₂. Al goes to a terminal F of the same Al atom. The Al–F bond is already made at the path's start, and its forming may have a barrier. In r²SCAN+rVV10 this path's own products lie 1.2 eV above the saddle. No path was converged up to one of its minima, so a higher saddle may lie there. Its own record lists a doubt. It counts from the gas bound at another site.", "r²SCAN+rVV10": 2.22, "HSE06-D3(BJ)": 2.14, "rev-vdW-DF2": 1.93, "RPBE": 1.13, "ωB97M-V": 2.14}, {"member": "amorphous AlOF", "note": "F* + AlCl(CH₃)₂ → Cl* + AlF(CH₃)₂. Al goes to a terminal F of the same Al atom. The Al–F bond is already made at the path's start, and its forming may have a barrier. In r²SCAN+rVV10 this path's own products lie 0.2 eV above the saddle. No path was converged up to one of its minima, so a higher saddle may lie there. Its starting surface lies 0.2 eV above its lowest form. In r²SCAN+rVV10 it is the leaving molecule's desorption (with any later settling of the surface), after the exchange, from the most strongly bound state that was found, into which no path was calculated. Along the path alone it's 2.45 eV. It runs up to products 0.4 eV above their lowest form. Its own record lists a doubt.", "r²SCAN+rVV10": 2.62, "HSE06-D3(BJ)": 2.51, "rev-vdW-DF2": 2.35, "RPBE": 2.89, "ωB97M-V": 2.57}, {"member": "amorphous Al₂O₃ with 7.2 F per nm²", "note": "F* + AlCl(CH₃)₂ → Cl* + AlF(CH₃)₂. Al goes to a terminal F of the same Al atom. The Al–F bond is already made at the path's start, and its forming may have a barrier. The path starts after a move of one of the surface's F, whose barrier is unknown. In r²SCAN+rVV10 this path's own products lie 1.2 eV above the saddle. No path was converged up to one of its minima, so a higher saddle may lie there. It's on the prepared surface, which can rebuild to a lower form. Its own record lists a doubt.", "r²SCAN+rVV10": 2.0, "HSE06-D3(BJ)": 2.01, "rev-vdW-DF2": 1.71, "RPBE": 0.99, "ωB97M-V": 1.94}, {"member": "amorphous HfF₄", "note": "F* + AlCl(CH₃)₂ → Cl* + AlF(CH₃)₂. Al goes to a terminal F of the same Hf atom. In r²SCAN+rVV10 it is the leaving molecule's desorption (with any later settling of the surface), after the exchange, from the most strongly bound state that was found, into which no path was calculated. Along the path alone it's 1.81 eV. No saddle was found on its path. Its own record lists a doubt.", "r²SCAN+rVV10": 2.03, "HSE06-D3(BJ)": 1.88, "rev-vdW-DF2": 1.61, "RPBE": 0.8, "ωB97M-V": 2.01}, {"member": "amorphous HfOF₂", "note": "F* + AlCl(CH₃)₂ → Cl* + AlF(CH₃)₂. Al goes to a terminal F of the same Hf atom. The Al–F bond is already made at the path's start, and its forming may have a barrier. In r²SCAN+rVV10 this path's own products lie 1.4 eV above the saddle. No path was converged up to one of its minima, so a higher saddle may lie there. Its starting surface lies 0.2 eV above its lowest form. In r²SCAN+rVV10 it is the leaving molecule's desorption (with any later settling of the surface), after the exchange, from the most strongly bound state that was found, into which no path was calculated. Along the path alone it's 2.06 eV. Its own record lists a doubt.", "r²SCAN+rVV10": 2.22, "HSE06-D3(BJ)": 2.07, "rev-vdW-DF2": 1.75, "RPBE": 0.76, "ωB97M-V": 2.19}, {"member": "amorphous HfO₂ with 6.7 F per nm²", "note": "F* + AlCl(CH₃)₂ → Cl* + AlF(CH₃)₂. Al goes to a terminal F of the same Hf atom. The Al–F bond is already made at the path's start, and its forming may have a barrier. In r²SCAN+rVV10 this path's own products lie 1.3 eV above the saddle. No path was converged up to one of its minima, so a higher saddle may lie there. The whole face can rebuild to a lower form. Its starting surface lies 0.2 eV above its lowest form. In r²SCAN+rVV10 it is the leaving molecule's desorption (with any later settling of the surface), after the exchange, from the most strongly bound state that was found, into which no path was calculated. Along the path alone it's 2.06 eV. Its own record lists a doubt.", "r²SCAN+rVV10": 2.41, "HSE06-D3(BJ)": 2.41, "rev-vdW-DF2": 2.03, "RPBE": 1.21, "ωB97M-V": 2.35}, {"member": "amorphous SiO₂ with 4.1 F per nm²", "note": "F* + AlCl(CH₃)₂ → Cl* + AlF(CH₃)₂. Al goes to a terminal F of the same Si atom. The Al–F bond is already made at the path's start, and its forming may have a barrier. In r²SCAN+rVV10 this path's own products lie 0.1 eV above the saddle. It's on the prepared surface, which can rebuild to a lower form. Its own record lists a doubt.", "r²SCAN+rVV10": 1.15, "CCSD(T) on a cluster": 1.18, "HSE06-D3(BJ)": 1.15, "rev-vdW-DF2": 0.96, "RPBE": 0.81, "ωB97M-V": 1.15}, {"member": "amorphous ZrF₄", "note": "F* + AlCl(CH₃)₂ → Cl* + AlF(CH₃)₂. Al goes to a terminal F of the same Zr atom. The Al–F bond is already made at the path's start, and its forming may have a barrier. In r²SCAN+rVV10 this path's own products lie 1.1 eV above the saddle. In r²SCAN+rVV10 it is the leaving molecule's desorption (with any later settling of the surface), after the exchange, from the most strongly bound state that a separate search found, into which no path was calculated. Along the path alone it's 1.68 eV. Its own record lists a doubt.", "r²SCAN+rVV10": 1.94, "HSE06-D3(BJ)": 1.79, "rev-vdW-DF2": 1.54, "RPBE": 0.53, "ωB97M-V": 1.9}, {"member": "fluorinated bixbyite In₂O₃(111), with 3.4 F per nm²", "note": "F* + AlCl(CH₃)₂ → Cl* + AlF(CH₃)₂. Al goes to a bridging F of the same In atom. The Al–F bond is already made at the path's start, and its forming may have a barrier. In r²SCAN+rVV10 this path's own products lie 0.4 eV above the saddle. No path was converged up to one of its minima, so a higher saddle may lie there. In r²SCAN+rVV10 it is the leaving molecule's desorption (with any later settling of the surface), after the exchange, from the most strongly bound state that a separate search found, into which no path was calculated. Along the path alone it's 2.28 eV. Its own record lists a doubt.", "r²SCAN+rVV10": 2.4, "HSE06-D3(BJ)": 2.41, "rev-vdW-DF2": 1.91, "RPBE": 1.29, "ωB97M-V": 2.34}, {"member": "fluorinated monoclinic HfO₂(-111), with 18.3 F per nm²", "note": "F* + AlCl(CH₃)₂ → Cl* + AlF(CH₃)₂. Al goes to a bridging F that isn't bonded to that Hf atom. In r²SCAN+rVV10 this path's own products lie 0.8 eV above the saddle. In r²SCAN+rVV10 another proposed path, which the kept run didn't follow, has a saddle 0.6 eV lower. Once the gas had left, the ligand moved to another atom. It's on the prepared surface, which can rebuild to a lower form. In r²SCAN+rVV10 it is the leaving molecule's desorption (with any later settling of the surface), after the exchange, from the most strongly bound state that a separate search found, into which no path was calculated. Along the path alone it's 1.59 eV. Its own record lists a doubt. ", "r²SCAN+rVV10": 1.85, "HSE06-D3(BJ)": 1.82, "rev-vdW-DF2": 1.46, "RPBE": 0.93, "ωB97M-V": 1.87}, {"member": "fluorinated monoclinic ZrO₂(-111), with 18.0 F per nm²", "note": "F* + AlCl(CH₃)₂ → Cl* + AlF(CH₃)₂. Al goes to a terminal F of the same Zr atom. The Al–F bond is already made at the path's start, and its forming may have a barrier. In r²SCAN+rVV10 this path's own products lie 1.7 eV above the saddle. It's on the prepared surface, which can rebuild to a lower form. Its path ends far above the lowest product."}, {"member": "fluorinated rutile SnO₂(110), with 9.3 F per nm²", "note": "F* + AlCl(CH₃)₂ → Cl* + AlF(CH₃)₂. Al goes to a terminal F of the same Sn atom. Another pose relaxed to a reacted state, so there may be an easier way. The Al–F bond is already made at the path's start, and its forming may have a barrier. In r²SCAN+rVV10 this path's own products lie 0.4 eV above the saddle. The gap all but closes on the way. Other bonds changed too, so its value isn't this step's."}, {"member": "fluorinated wurtzite ZnO(10-10), with 11.9 F per nm²", "note": "F* + AlCl(CH₃)₂ → Cl* + AlF(CH₃)₂. Al goes to a bridging F of the same Zn atom. The Al–F bond is already made at the path's start, and its forming may have a barrier. In r²SCAN+rVV10 this path's own products lie 1.3 eV above the saddle. It's on the prepared surface, which can rebuild to a lower form. In r²SCAN+rVV10 it is the leaving molecule's desorption (with any later settling of the surface), after the exchange, from the most strongly bound state that a separate search found, into which no path was calculated. Along the path alone it's 1.74 eV.", "r²SCAN+rVV10": 1.86, "HSE06-D3(BJ)": 1.71, "rev-vdW-DF2": 1.45, "RPBE": 0.48}, {"member": "fluorinated α-Al₂O₃(0001), with 10.2 F per nm²", "note": "F* + AlCl(CH₃)₂ → Cl* + AlF(CH₃)₂. Al goes to a terminal F of the same Al atom. The Al–F bond is already made at the path's start, and its forming may have a barrier. In r²SCAN+rVV10 this path's own products lie 1.6 eV above the saddle. It's on the prepared surface, which can rebuild to a lower form. Its own record lists a doubt.", "r²SCAN+rVV10": 2.02, "HSE06-D3(BJ)": 1.94, "rev-vdW-DF2": 1.68, "RPBE": 0.82, "ωB97M-V": 1.97}, {"member": "fluorinated α-Al₂O₃(0001), with 15.3 F per nm²", "note": "F* + AlCl(CH₃)₂ → Cl* + AlF(CH₃)₂. Al goes to a bridging F of the same Al atom. The path also pulls the metal atom from its site. In r²SCAN+rVV10 this path's own products lie 1.6 eV above the saddle. Its path ends far above the lowest product."}, {"member": "fluorinated β-Ga₂O₃(010), with 11.6 F per nm²", "note": "F* + AlCl(CH₃)₂ → Cl* + AlF(CH₃)₂. Al goes to a terminal F that isn't bonded to that Ga atom. The Al–F bond is already made at the path's start, and its forming may have a barrier. In r²SCAN+rVV10 this path's own products lie 1.4 eV above the saddle. Once the gas had left, the ligand moved to another atom. It's on the prepared surface, which can rebuild to a lower form. In r²SCAN+rVV10 it is the leaving molecule's desorption (with any later settling of the surface), after the exchange, from the most strongly bound state that a separate search found, into which no path was calculated. Along the path alone it's 1.87 eV.", "r²SCAN+rVV10": 2.69, "HSE06-D3(BJ)": 2.48, "rev-vdW-DF2": 2.17, "RPBE": 1.04, "ωB97M-V": 2.58}, {"member": "α-AlF₃(01-12) at its fivefold site", "note": "F* + AlCl(CH₃)₂ → Cl* + AlF(CH₃)₂. Al goes to a terminal F that isn't bonded to that Al atom. Once the gas had left, the ligand moved to another atom. In r²SCAN+rVV10 it is the leaving molecule's desorption (with any later settling of the surface), after the exchange, from the most strongly bound state that a separate search found, into which no path was calculated. Along the path alone it's 2.36 eV. No saddle was found on its path. Its own record lists a doubt.", "r²SCAN+rVV10": 2.94, "HSE06-D3(BJ)": 2.78, "rev-vdW-DF2": 2.55, "RPBE": 1.67, "ωB97M-V": 2.85}, {"member": "α-AlF₃(01-12) at its sixfold site", "note": "F* + AlCl(CH₃)₂ → Cl* + AlF(CH₃)₂. Al goes to a terminal F of the same Al atom. The Al–F bond is already made at the path's start, and its forming may have a barrier. In r²SCAN+rVV10 this path's own products lie 1.1 eV above the saddle. In r²SCAN+rVV10 another proposed path, which wasn't followed, has a saddle 0.2 eV lower. Its own record lists a doubt.", "r²SCAN+rVV10": 2.87, "HSE06-D3(BJ)": 2.71, "rev-vdW-DF2": 2.47, "RPBE": 1.54, "ωB97M-V": 2.79}, {"member": "α-AlF₃(01-12) with one added AlF₃ unit", "note": "F* + AlCl(CH₃)₂ → Cl* + AlF(CH₃)₂. Al goes to a terminal F of the same Al atom. The Al–F bond is already made at the path's start, and its forming may have a barrier. In r²SCAN+rVV10 this path's own products lie 0.5 eV above the saddle. No path was converged up to one of its minima, so a higher saddle may lie there. In r²SCAN+rVV10 it is the leaving molecule's desorption (with any later settling of the surface), after the exchange, from the most strongly bound state that was found, into which no path was calculated. Along the path alone it's 2.41 eV. Its own record lists a doubt.", "r²SCAN+rVV10": 2.95, "HSE06-D3(BJ)": 2.79, "rev-vdW-DF2": 2.55, "RPBE": 1.65, "ωB97M-V": 2.86}, {"member": "α-AlF₃(11-20)", "note": "F* + AlCl(CH₃)₂ → Cl* + AlF(CH₃)₂. Al goes to a terminal F of the same Al atom. The Al–F bond is already made at the path's start, and its forming may have a barrier. In r²SCAN+rVV10 this path's own products lie 1.9 eV above the saddle. No path was converged up to one of its minima, so a higher saddle may lie there. In r²SCAN+rVV10 it is the leaving molecule's desorption (with any later settling of the surface), after the exchange, from the most strongly bound state that a separate search found, into which no path was calculated. Along the path alone it's 2.45 eV. Its own record lists a doubt.", "r²SCAN+rVV10": 2.56, "HSE06-D3(BJ)": 2.34, "rev-vdW-DF2": 2.1, "RPBE": 1.1, "ωB97M-V": 2.46}, {"member": "α-cristobalite SiO₂(101) with 4.9 F per nm²", "note": "F* + AlCl(CH₃)₂ → Cl* + AlF(CH₃)₂. Al goes to a terminal F of the same Si atom. The Al–F bond is already made at the path's start, and its forming may have a barrier. In r²SCAN+rVV10 this path's own products lie 0.2 eV above the saddle. Only a part of the step has a saddle, so this path may rise further. Its own record lists a doubt.", "r²SCAN+rVV10": 0.91, "HSE06-D3(BJ)": 0.87, "rev-vdW-DF2": 0.7, "RPBE": 1.04, "ωB97M-V": 0.89}, {"member": "β-PbF₂(111)", "note": "F* + AlCl(CH₃)₂ → Cl* + AlF(CH₃)₂. Al goes to a bridging F that isn't bonded to that Pb atom. With a first anionic ligand this site rebuilds locally, which in three cases gained only 0.1 to 0.2 eV in r²SCAN+rVV10. The other methods probably differ mostly over that, and not over the exchange. The vacancy rebuilds likewise. It's on the prepared surface, which can rebuild to a lower form. In r²SCAN+rVV10 it is the leaving molecule's desorption (with any later settling of the surface), after the exchange, from the most strongly bound state that a separate search found, into which no path was calculated. Along the path alone it's 1.67 eV. No saddle was found on its path. Its own record lists a doubt.", "r²SCAN+rVV10": 1.82, "HSE06-D3(BJ)": 2.24, "rev-vdW-DF2": 2.07, "RPBE": 2.04, "ωB97M-V": 1.81}, {"member": "β-Si₃N₄(0001) with 6.0 F and 6.0 NH per nm²", "note": "F* + AlCl(CH₃)₂ → Cl* + AlF(CH₃)₂. Al goes to a terminal F of the same Si atom. The Al–F bond is already made at the path's start, and its forming may have a barrier. Its own record lists a doubt.", "r²SCAN+rVV10": 1.55, "CCSD(T) on a cluster": 1.67, "HSE06-D3(BJ)": 1.59, "rev-vdW-DF2": 1.42, "RPBE": 1.66, "ωB97M-V": 1.57}, {"member": "β-ZrF₄(-111)", "note": "No reliable value was found."}, {"member": "β-ZrF₄(100)", "note": "F* + AlCl(CH₃)₂ → Cl* + AlF(CH₃)₂. Al goes to a terminal F of the same Zr atom. The Al–F bond is already made at the path's start, and its forming may have a barrier. In r²SCAN+rVV10 this path's own products lie 1.5 eV above the saddle. In r²SCAN+rVV10 it is the leaving molecule's desorption (with any later settling of the surface), after the exchange, from the most strongly bound state that a separate search found, into which no path was calculated. Along the path alone it's 1.82 eV. Its own record lists a doubt.", "r²SCAN+rVV10": 2.04, "HSE06-D3(BJ)": 1.87, "rev-vdW-DF2": 1.65, "RPBE": 0.6, "ωB97M-V": 2.03}, {"member": "β-ZrF₄(100) with one added ZrF₄ unit", "note": "F* + AlCl(CH₃)₂ → Cl* + AlF(CH₃)₂. Al goes to a terminal F that isn't bonded to that Zr atom. The Al–F bond is already made at the path's start, and its forming may have a barrier. In r²SCAN+rVV10 this path's own products lie 1.4 eV above the saddle. Its starting surface lies 0.1 eV above its lowest form. In r²SCAN+rVV10 it is the leaving molecule's desorption (with any later settling of the surface), after the exchange, from the most strongly bound state that was found, into which no path was calculated. Along the path alone it's 2.04 eV. It runs up to products 0.2 eV above their lowest form. Its own record lists a doubt.", "r²SCAN+rVV10": 2.49, "HSE06-D3(BJ)": 2.33, "rev-vdW-DF2": 2.01, "RPBE": 0.75, "ωB97M-V": 2.46}], "agreement": {"margin": 0.03, "all methods but RPBE and CCSD(T) on a cluster": {"on_each_member's_sign": {"agree": 38, "disagree": 0}, "on_each_pair's_order": {"agree": 605, "disagree": 56, "too_close_to_tell": 42}}, "all methods": {"on_each_member's_sign": {"agree": 38, "disagree": 0}, "on_each_pair's_order": {"agree": 468, "disagree": 182, "too_close_to_tell": 53}}, "HSE06-D3(BJ) against r²SCAN+rVV10": {"on_each_member's_sign": {"agree": 38, "disagree": 0}, "on_each_pair's_order": {"agree": 623, "disagree": 33, "too_close_to_tell": 47}, "mean_difference": -0.0795, "mean_absolute_difference_as_percent_of_the_mean_size": 5.4, "mean_absolute_difference_in_changes_between_members_as_percent_of_their_mean_size": 21.2}, "rev-vdW-DF2 against r²SCAN+rVV10": {"on_each_member's_sign": {"agree": 38, "disagree": 0}, "on_each_pair's_order": {"agree": 627, "disagree": 31, "too_close_to_tell": 45}, "mean_difference": -0.357, "mean_absolute_difference_as_percent_of_the_mean_size": 16.9, "mean_absolute_difference_in_changes_between_members_as_percent_of_their_mean_size": 23.4}, "ωB97M-V against r²SCAN+rVV10": {"on_each_member's_sign": {"agree": 35, "disagree": 0}, "on_each_pair's_order": {"agree": 548, "disagree": 1, "too_close_to_tell": 46}, "mean_difference": -0.0543, "mean_absolute_difference_as_percent_of_the_mean_size": 2.5, "mean_absolute_difference_in_changes_between_members_as_percent_of_their_mean_size": 7.6}, "RPBE against r²SCAN+rVV10": {"on_each_member's_sign": {"agree": 38, "disagree": 0}, "on_each_pair's_order": {"agree": 482, "disagree": 165, "too_close_to_tell": 56}, "mean_difference": -1.09, "mean_absolute_difference_as_percent_of_the_mean_size": 51.3, "mean_absolute_difference_in_changes_between_members_as_percent_of_their_mean_size": 89.0}, "CCSD(T) on a cluster against r²SCAN+rVV10": {"on_each_member's_sign": {"agree": 2, "disagree": 0}, "on_each_pair's_order": {"agree": 1, "disagree": 0}, "mean_difference": 0.075, "mean_absolute_difference_as_percent_of_the_mean_size": 5.6, "mean_absolute_difference_in_changes_between_members_as_percent_of_their_mean_size": 22.5}}}, {"quantity": "the saddle's energy from the gas, in eV", "methods_and_checks": [{"for": ["CaF₂(111)", "CdF₂(111)", "GaF₃(01-12) at its fivefold site", "GaF₃(01-12) at its sixfold site", "GaN(0001), with three F for every four top Ga atoms", "HfF₄(-111)", "HfF₄(100)", "HfF₄(100) with one added HfF₄ unit", "InF₃(01-12)", "LaF₃(0001)", "LiF(100)", "MgF₂(110)", "NiF₂(110)", "ScF₃(100) at its fivefold site", "ScF₃(100) at its sixfold site", "SnF₄(001)", "YF₃(010)", "ZnF₂(110)", "ZnF₂(110) with one added ZnF₂ unit", "amorphous AlF₃", "amorphous AlOF", "amorphous Al₂O₃ with 7.2 F per nm²", "amorphous HfF₄", "amorphous HfOF₂", "amorphous HfO₂ with 6.7 F per nm²", "amorphous ZrF₄", "fluorinated bixbyite In₂O₃(111), with 3.4 F per nm²", "fluorinated monoclinic HfO₂(-111), with 18.3 F per nm²", "fluorinated monoclinic ZrO₂(-111), with 18.0 F per nm²", "fluorinated rutile SnO₂(110), with 9.3 F per nm²", "fluorinated wurtzite ZnO(10-10), with 11.9 F per nm²", "fluorinated α-Al₂O₃(0001), with 10.2 F per nm²", "fluorinated α-Al₂O₃(0001), with 15.3 F per nm²", "fluorinated β-Ga₂O₃(010), with 11.6 F per nm²", "α-AlF₃(01-12) at its fivefold site", "α-AlF₃(01-12) at its sixfold site", "α-AlF₃(01-12) with one added AlF₃ unit", "α-AlF₃(11-20)", "α-cristobalite SiO₂(101) with 4.9 F per nm²", "β-PbF₂(111)", "β-ZrF₄(-111)", "β-ZrF₄(100)", "β-ZrF₄(100) with one added ZrF₄ unit"], "about": "A model of a step in thermal atomic layer etching. Materials and reagents are varied systematically, so this pair needn't be a known or workable etch. A star marks what is bound to the surface. Each gas is the one written molecule, though some would condense or form dimers, as those of Al and Ga do strongly. Plane-wave PAW DFT on slabs in the DFT code, with no zero-point terms. A learned potential proposed the structures, r²SCAN+rVV10 converged them, and any other method is a single point on those. This sort missed our check against the temperatures at which chlorosilanes begin to exchange Cl for F on fluoride powders, which tests only an order. Over 14 cases, the path's highest point over the free reagent in r²SCAN+rVV10 put 16 of 22 like pairs (73%) in the measured order, where the mark was 75% and chance gives 50%. No other reagent or sort of surface was tested. Si(CH₃)₄, which doesn't react, lay above SiCl₄ on 5 of the 5 fluorides that have both values, where the mark was 5 of 6. No single step's measured barrier was found. RPBE has no dispersion term, so can put a state that dispersion binds, as it does a large adsorbed molecule, far too high. The methods' agreement is therefore also counted without it. A search with twice the effort and another seed led DFT to a highest saddle or a product over 0.1 eV lower in 8 of 28 repeated cases (by up to 1.19 eV), and to another sort of outcome in 3. On bare oxides alone, it found a lower one in 4 of 7. "}, {"for": ["amorphous SiO₂ with 4.1 F per nm²", "β-Si₃N₄(0001) with 6.0 F and 6.0 NH per nm²"], "about": "A model of a step in thermal atomic layer etching. Materials and reagents are varied systematically, so this pair needn't be a known or workable etch. A star marks what is bound to the surface. Each gas is the one written molecule, though some would condense or form dimers, as those of Al and Ga do strongly. Plane-wave PAW DFT on slabs in the DFT code, with no zero-point terms. A learned potential proposed the structures, r²SCAN+rVV10 converged them, and any other method is a single point on those. This sort missed our check against the temperatures at which chlorosilanes begin to exchange Cl for F on fluoride powders, which tests only an order. Over 14 cases, the path's highest point over the free reagent in r²SCAN+rVV10 put 16 of 22 like pairs (73%) in the measured order, where the mark was 75% and chance gives 50%. No other reagent or sort of surface was tested. Si(CH₃)₄, which doesn't react, lay above SiCl₄ on 5 of the 5 fluorides that have both values, where the mark was 5 of 6. No single step's measured barrier was found. RPBE has no dispersion term, so can put a state that dispersion binds, as it does a large adsorbed molecule, far too high. The methods' agreement is therefore also counted without it. A value “on a cluster” is a hybrid's on the slab, corrected to the named method on a cluster that is cut from it, and so isn't independent of that hybrid's. A search with twice the effort and another seed led DFT to a highest saddle or a product over 0.1 eV lower in 8 of 28 repeated cases (by up to 1.19 eV), and to another sort of outcome in 3. On bare oxides alone, it found a lower one in 4 of 7. "}], "members": [{"member": "CaF₂(111)", "note": "F* + AlCl(CH₃)₂ → Cl* + AlF(CH₃)₂. Al goes to a bridging F of the same Ca atom. The Al–F bond is already made at the path's start, and its forming may have a barrier. In r²SCAN+rVV10 this path's own products lie 0.5 eV above the saddle. In r²SCAN+rVV10 another proposed path, which wasn't followed, has a saddle 0.6 eV lower. Its own record lists a doubt.", "r²SCAN+rVV10": -0.93, "HSE06-D3(BJ)": -0.99, "rev-vdW-DF2": -0.65, "RPBE": 0.2, "ωB97M-V": -0.84}, {"member": "CdF₂(111)", "note": "F* + AlCl(CH₃)₂ → Cl* + AlF(CH₃)₂. Al goes to a bridging F of the same Cd atom. The path rises with no saddle."}, {"member": "GaF₃(01-12) at its fivefold site", "note": "F* + AlCl(CH₃)₂ → Cl* + AlF(CH₃)₂. Al goes to a terminal F that isn't bonded to that Ga atom. Once the gas had left, the ligand moved to another atom. The path rises with no saddle."}, {"member": "GaF₃(01-12) at its sixfold site", "note": "F* + AlCl(CH₃)₂ → Cl* + AlF(CH₃)₂. Al goes to a terminal F of the same Ga atom. The Al–F bond is already made at the path's start, and its forming may have a barrier. In r²SCAN+rVV10 this path's own products lie 0.9 eV above the saddle. Its own record lists a doubt.", "r²SCAN+rVV10": -1.35, "HSE06-D3(BJ)": -1.16, "rev-vdW-DF2": -1.11, "RPBE": -0.07, "ωB97M-V": -1.3}, {"member": "GaN(0001), with three F for every four top Ga atoms", "note": "F* + AlCl(CH₃)₂ → Cl* + AlF(CH₃)₂. Al goes to a bridging F that isn't bonded to that Ga atom. The path starts after a move of one of the surface's F, whose barrier is unknown. In r²SCAN+rVV10 this path's own products lie 2.6 eV above the saddle. Its own record lists a doubt. ", "r²SCAN+rVV10": -3.23, "HSE06-D3(BJ)": -3.44, "rev-vdW-DF2": -2.7, "RPBE": -1.47, "ωB97M-V": -3.15}, {"member": "HfF₄(-111)", "note": "F* + AlCl(CH₃)₂ → Cl* + AlF(CH₃)₂. Al goes to a terminal F of the same Hf atom. The Al–F bond is already made at the path's start, and its forming may have a barrier. In r²SCAN+rVV10 this path's own products lie 1.6 eV above the saddle.", "r²SCAN+rVV10": -1.61, "HSE06-D3(BJ)": -1.44, "rev-vdW-DF2": -1.18, "RPBE": 0.17, "ωB97M-V": -1.58}, {"member": "HfF₄(100)", "note": "F* + AlCl(CH₃)₂ → Cl* + AlF(CH₃)₂. Al goes to a terminal F of the same Hf atom. The Al–F bond is already made at the path's start, and its forming may have a barrier. In r²SCAN+rVV10 this path's own products lie 1.6 eV above the saddle.", "r²SCAN+rVV10": -1.56, "HSE06-D3(BJ)": -1.45, "rev-vdW-DF2": -1.23, "RPBE": -0.14, "ωB97M-V": -1.59}, {"member": "HfF₄(100) with one added HfF₄ unit", "note": "F* + AlCl(CH₃)₂ → Cl* + AlF(CH₃)₂. Al goes to a terminal F of the same Hf atom. Another pose relaxed to a reacted state, so there may be an easier way. The Al–F bond is already made at the path's start, and its forming may have a barrier. In r²SCAN+rVV10 this path's own products lie 1.4 eV above the saddle. Its starting surface lies 0.1 eV above its lowest form. Its own record lists a doubt.", "r²SCAN+rVV10": -1.36, "HSE06-D3(BJ)": -1.31, "rev-vdW-DF2": -1.1, "RPBE": -0.25, "ωB97M-V": -1.38}, {"member": "InF₃(01-12)", "note": "F* + AlCl(CH₃)₂ → Cl* + AlF(CH₃)₂. Al goes to a bridging F of the same In atom. The Al–F bond is already made at the path's start, and its forming may have a barrier. In r²SCAN+rVV10 this path's own products lie 1.1 eV above the saddle. No path was converged up to one of its minima, so a higher saddle may lie there. Other bonds have also changed by the path's end. Another bond has changed by its saddle, so its barrier may be partly another reaction's. Its own record lists a doubt. Its saddle is very loose, or another motion's. ", "r²SCAN+rVV10": -1.33, "HSE06-D3(BJ)": -1.15, "rev-vdW-DF2": -0.98, "RPBE": 0.26, "ωB97M-V": -1.25}, {"member": "LaF₃(0001)", "note": "F* + AlCl(CH₃)₂ → Cl* + AlF(CH₃)₂. Al goes to a bridging F of the same La atom. The Al–F bond is already made at the path's start, and its forming may have a barrier. In r²SCAN+rVV10 this path's own products lie 1.0 eV above the saddle. Its own record lists a doubt. Its saddle is very loose, or another motion's. ", "r²SCAN+rVV10": -1.37, "HSE06-D3(BJ)": -1.43, "rev-vdW-DF2": -1.15, "RPBE": -0.2, "ωB97M-V": -1.44}, {"member": "LiF(100)", "note": "F* + AlCl(CH₃)₂ → Cl* + AlF(CH₃)₂. Al goes to a bridging F of the same Li atom. The path rises with no saddle."}, {"member": "MgF₂(110)", "note": "F* + AlCl(CH₃)₂ → Cl* + AlF(CH₃)₂. Al goes to a bridging F that isn't bonded to that Mg atom. Once the gas had left, the ligand moved to another atom. The path rises with no saddle."}, {"member": "NiF₂(110)", "note": "F* + AlCl(CH₃)₂ → Cl* + AlF(CH₃)₂. Al goes to a bridging F that isn't bonded to that Ni atom. Once the gas had left, the ligand moved to another atom. The path rises with no saddle."}, {"member": "ScF₃(100) at its fivefold site", "note": "F* + AlCl(CH₃)₂ → Cl* + AlF(CH₃)₂. Al goes to a terminal F that isn't bonded to that Sc atom. DFT also followed a path whose top lies 1.20 eV lower. The path rises with no saddle."}, {"member": "ScF₃(100) at its sixfold site", "note": "F* + AlCl(CH₃)₂ → Cl* + AlF(CH₃)₂. Al goes to a terminal F of the same Sc atom. The Al–F bond is already made at the path's start, and its forming may have a barrier. In r²SCAN+rVV10 this path's own products lie 1.7 eV above the saddle.", "r²SCAN+rVV10": -1.88, "HSE06-D3(BJ)": -1.57, "rev-vdW-DF2": -1.35, "RPBE": -0.07, "ωB97M-V": -1.89}, {"member": "SnF₄(001)", "note": "F* + AlCl(CH₃)₂ → Cl* + AlF(CH₃)₂. Al goes to a terminal F of the same Sn atom. The path starts after a move of one of the surface's F, whose barrier is unknown. In r²SCAN+rVV10 this path's own products lie 0.7 eV above the saddle. Its own record lists a doubt.", "r²SCAN+rVV10": -1.22, "HSE06-D3(BJ)": -1.0, "rev-vdW-DF2": -1.26, "RPBE": -0.37}, {"member": "YF₃(010)", "note": "F* + AlCl(CH₃)₂ → Cl* + AlF(CH₃)₂. Al goes to a bridging F of the same Y atom. The Al–F bond is already made at the path's start, and its forming may have a barrier. In r²SCAN+rVV10 this path's own products lie 1.2 eV above the saddle.", "r²SCAN+rVV10": -1.28, "HSE06-D3(BJ)": -1.22, "rev-vdW-DF2": -0.96, "RPBE": 0.18, "ωB97M-V": -1.28}, {"member": "ZnF₂(110)", "note": "F* + AlCl(CH₃)₂ → Cl* + AlF(CH₃)₂. Al goes to a bridging F of the same Zn atom. The Al–F bond is already made at the path's start, and its forming may have a barrier. In r²SCAN+rVV10 this path's own products lie 2.0 eV above the saddle. Its own record lists a doubt.", "r²SCAN+rVV10": -1.85, "HSE06-D3(BJ)": -1.55, "rev-vdW-DF2": -1.39, "RPBE": 0.11, "ωB97M-V": -1.75}, {"member": "ZnF₂(110) with one added ZnF₂ unit", "note": "F* + AlCl(CH₃)₂ → Cl* + AlF(CH₃)₂. Al goes to a bridging F of the same Zn atom. The Al–F bond is already made at the path's start, and its forming may have a barrier. In r²SCAN+rVV10 this path's own products lie 1.8 eV above the saddle. Its own record lists a doubt.", "r²SCAN+rVV10": -2.03, "HSE06-D3(BJ)": -2.04, "rev-vdW-DF2": -1.87, "RPBE": -1.14, "ωB97M-V": -2.06}, {"member": "amorphous AlF₃", "note": "F* + AlCl(CH₃)₂ → Cl* + AlF(CH₃)₂. Al goes to a terminal F of the same Al atom. The Al–F bond is already made at the path's start, and its forming may have a barrier. In r²SCAN+rVV10 this path's own products lie 1.2 eV above the saddle. No path was converged up to one of its minima, so a higher saddle may lie there. Its own record lists a doubt.", "r²SCAN+rVV10": -1.12, "HSE06-D3(BJ)": -1.0, "rev-vdW-DF2": -0.92, "RPBE": -0.15, "ωB97M-V": -1.13}, {"member": "amorphous AlOF", "note": "No reliable value was found."}, {"member": "amorphous Al₂O₃ with 7.2 F per nm²", "note": "F* + AlCl(CH₃)₂ → Cl* + AlF(CH₃)₂. Al goes to a terminal F of the same Al atom. The Al–F bond is already made at the path's start, and its forming may have a barrier. The path starts after a move of one of the surface's F, whose barrier is unknown. In r²SCAN+rVV10 this path's own products lie 1.2 eV above the saddle. No path was converged up to one of its minima, so a higher saddle may lie there. It's on the prepared surface, which can rebuild to a lower form. Its own record lists a doubt.", "r²SCAN+rVV10": -1.18, "HSE06-D3(BJ)": -1.18, "rev-vdW-DF2": -0.98, "RPBE": -0.16, "ωB97M-V": -1.18}, {"member": "amorphous HfF₄", "note": "F* + AlCl(CH₃)₂ → Cl* + AlF(CH₃)₂. Al goes to a terminal F of the same Hf atom. A path with no barrier was found."}, {"member": "amorphous HfOF₂", "note": "F* + AlCl(CH₃)₂ → Cl* + AlF(CH₃)₂. Al goes to a terminal F of the same Hf atom. The Al–F bond is already made at the path's start, and its forming may have a barrier. In r²SCAN+rVV10 this path's own products lie 1.4 eV above the saddle. No path was converged up to one of its minima, so a higher saddle may lie there. Its starting surface lies 0.2 eV above its lowest form. Its own record lists a doubt. Its saddle is very loose, or another motion's.", "r²SCAN+rVV10": -1.37, "HSE06-D3(BJ)": -1.29, "rev-vdW-DF2": -1.07, "RPBE": -0.2, "ωB97M-V": -1.37}, {"member": "amorphous HfO₂ with 6.7 F per nm²", "note": "F* + AlCl(CH₃)₂ → Cl* + AlF(CH₃)₂. Al goes to a terminal F of the same Hf atom. The Al–F bond is already made at the path's start, and its forming may have a barrier. In r²SCAN+rVV10 this path's own products lie 1.3 eV above the saddle. No path was converged up to one of its minima, so a higher saddle may lie there. The whole face can rebuild to a lower form. Its starting surface lies 0.2 eV above its lowest form. Its own record lists a doubt.", "r²SCAN+rVV10": -1.28, "HSE06-D3(BJ)": -1.15, "rev-vdW-DF2": -0.86, "RPBE": 0.26, "ωB97M-V": -1.25}, {"member": "amorphous SiO₂ with 4.1 F per nm²", "note": "F* + AlCl(CH₃)₂ → Cl* + AlF(CH₃)₂. Al goes to a terminal F of the same Si atom. The Al–F bond is already made at the path's start, and its forming may have a barrier. In r²SCAN+rVV10 this path's own products lie 0.1 eV above the saddle. It's on the prepared surface, which can rebuild to a lower form. Its own record lists a doubt.", "r²SCAN+rVV10": 0.24, "CCSD(T) on a cluster": 0.4, "HSE06-D3(BJ)": 0.27, "rev-vdW-DF2": 0.31, "RPBE": 0.81, "ωB97M-V": 0.28}, {"member": "amorphous ZrF₄", "note": "F* + AlCl(CH₃)₂ → Cl* + AlF(CH₃)₂. Al goes to a terminal F of the same Zr atom. The Al–F bond is already made at the path's start, and its forming may have a barrier. In r²SCAN+rVV10 this path's own products lie 1.1 eV above the saddle. Its own record lists a doubt.", "r²SCAN+rVV10": -1.11, "HSE06-D3(BJ)": -1.0, "rev-vdW-DF2": -0.86, "RPBE": 0.03, "ωB97M-V": -1.08}, {"member": "fluorinated bixbyite In₂O₃(111), with 3.4 F per nm²", "note": "F* + AlCl(CH₃)₂ → Cl* + AlF(CH₃)₂. Al goes to a bridging F of the same In atom. The Al–F bond is already made at the path's start, and its forming may have a barrier. In r²SCAN+rVV10 this path's own products lie 0.4 eV above the saddle. No path was converged up to one of its minima, so a higher saddle may lie there. Its own record lists a doubt. Its saddle is very loose, or another motion's.", "r²SCAN+rVV10": -1.05, "HSE06-D3(BJ)": -1.12, "rev-vdW-DF2": -0.81, "RPBE": 0.12, "ωB97M-V": -1.08}, {"member": "fluorinated monoclinic HfO₂(-111), with 18.3 F per nm²", "note": "F* + AlCl(CH₃)₂ → Cl* + AlF(CH₃)₂. Al goes to a bridging F that isn't bonded to that Hf atom. In r²SCAN+rVV10 this path's own products lie 0.8 eV above the saddle. In r²SCAN+rVV10 another proposed path, which the kept run didn't follow, has a saddle 0.6 eV lower. Once the gas had left, the ligand moved to another atom. It's on the prepared surface, which can rebuild to a lower form. Its own record lists a doubt. ", "r²SCAN+rVV10": -0.71, "HSE06-D3(BJ)": -0.72, "rev-vdW-DF2": -0.41, "RPBE": 0.93, "ωB97M-V": -0.79}, {"member": "fluorinated monoclinic ZrO₂(-111), with 18.0 F per nm²", "note": "F* + AlCl(CH₃)₂ → Cl* + AlF(CH₃)₂. Al goes to a terminal F of the same Zr atom. The Al–F bond is already made at the path's start, and its forming may have a barrier. In r²SCAN+rVV10 this path's own products lie 1.7 eV above the saddle. It's on the prepared surface, which can rebuild to a lower form. Its own record lists a doubt.", "r²SCAN+rVV10": -0.67, "HSE06-D3(BJ)": -0.74, "rev-vdW-DF2": -0.48, "RPBE": 0.69, "ωB97M-V": -0.74}, {"member": "fluorinated rutile SnO₂(110), with 9.3 F per nm²", "note": "F* + AlCl(CH₃)₂ → Cl* + AlF(CH₃)₂. Al goes to a terminal F of the same Sn atom. Another pose relaxed to a reacted state, so there may be an easier way. The Al–F bond is already made at the path's start, and its forming may have a barrier. In r²SCAN+rVV10 this path's own products lie 0.4 eV above the saddle. The gap all but closes on the way. Only a part of the step has a saddle."}, {"member": "fluorinated wurtzite ZnO(10-10), with 11.9 F per nm²", "note": "F* + AlCl(CH₃)₂ → Cl* + AlF(CH₃)₂. Al goes to a bridging F of the same Zn atom. The Al–F bond is already made at the path's start, and its forming may have a barrier. In r²SCAN+rVV10 this path's own products lie 1.3 eV above the saddle. It's on the prepared surface, which can rebuild to a lower form.", "r²SCAN+rVV10": -2.02, "HSE06-D3(BJ)": -1.9, "rev-vdW-DF2": -1.65, "RPBE": -0.45}, {"member": "fluorinated α-Al₂O₃(0001), with 10.2 F per nm²", "note": "F* + AlCl(CH₃)₂ → Cl* + AlF(CH₃)₂. Al goes to a terminal F of the same Al atom. The Al–F bond is already made at the path's start, and its forming may have a barrier. In r²SCAN+rVV10 this path's own products lie 1.6 eV above the saddle. It's on the prepared surface, which can rebuild to a lower form. Its own record lists a doubt.", "r²SCAN+rVV10": -1.65, "HSE06-D3(BJ)": -1.63, "rev-vdW-DF2": -1.41, "RPBE": -0.54, "ωB97M-V": -1.66}, {"member": "fluorinated α-Al₂O₃(0001), with 15.3 F per nm²", "note": "F* + AlCl(CH₃)₂ → Cl* + AlF(CH₃)₂. Al goes to a bridging F of the same Al atom. The path also pulls the metal atom from its site. In r²SCAN+rVV10 this path's own products lie 1.6 eV above the saddle. Its path ends far above the lowest product."}, {"member": "fluorinated β-Ga₂O₃(010), with 11.6 F per nm²", "note": "F* + AlCl(CH₃)₂ → Cl* + AlF(CH₃)₂. Al goes to a terminal F that isn't bonded to that Ga atom. The Al–F bond is already made at the path's start, and its forming may have a barrier. In r²SCAN+rVV10 this path's own products lie 1.4 eV above the saddle. Once the gas had left, the ligand moved to another atom. It's on the prepared surface, which can rebuild to a lower form.", "r²SCAN+rVV10": -1.97, "HSE06-D3(BJ)": -1.82, "rev-vdW-DF2": -1.6, "RPBE": -0.34, "ωB97M-V": -1.96}, {"member": "α-AlF₃(01-12) at its fivefold site", "note": "F* + AlCl(CH₃)₂ → Cl* + AlF(CH₃)₂. Al goes to a terminal F that isn't bonded to that Al atom. Once the gas had left, the ligand moved to another atom. The path rises with no saddle."}, {"member": "α-AlF₃(01-12) at its sixfold site", "note": "F* + AlCl(CH₃)₂ → Cl* + AlF(CH₃)₂. Al goes to a terminal F of the same Al atom. The Al–F bond is already made at the path's start, and its forming may have a barrier. In r²SCAN+rVV10 this path's own products lie 1.1 eV above the saddle. In r²SCAN+rVV10 another proposed path, which wasn't followed, has a saddle 0.2 eV lower. Its own record lists a doubt.", "r²SCAN+rVV10": -0.95, "HSE06-D3(BJ)": -0.83, "rev-vdW-DF2": -0.75, "RPBE": 0.2, "ωB97M-V": -0.93}, {"member": "α-AlF₃(01-12) with one added AlF₃ unit", "note": "F* + AlCl(CH₃)₂ → Cl* + AlF(CH₃)₂. Al goes to a terminal F of the same Al atom. The Al–F bond is already made at the path's start, and its forming may have a barrier. In r²SCAN+rVV10 this path's own products lie 0.5 eV above the saddle. No path was converged up to one of its minima, so a higher saddle may lie there. Its own record lists a doubt.", "r²SCAN+rVV10": -0.43, "HSE06-D3(BJ)": -0.4, "rev-vdW-DF2": -0.3, "RPBE": 0.09, "ωB97M-V": -0.41}, {"member": "α-AlF₃(11-20)", "note": "F* + AlCl(CH₃)₂ → Cl* + AlF(CH₃)₂. Al goes to a terminal F of the same Al atom. The Al–F bond is already made at the path's start, and its forming may have a barrier. In r²SCAN+rVV10 this path's own products lie 1.9 eV above the saddle. No path was converged up to one of its minima, so a higher saddle may lie there. Its own record lists a doubt.", "r²SCAN+rVV10": -1.84, "HSE06-D3(BJ)": -1.74, "rev-vdW-DF2": -1.52, "RPBE": -0.53, "ωB97M-V": -1.8}, {"member": "α-cristobalite SiO₂(101) with 4.9 F per nm²", "note": "F* + AlCl(CH₃)₂ → Cl* + AlF(CH₃)₂. Al goes to a terminal F of the same Si atom. The Al–F bond is already made at the path's start, and its forming may have a barrier. In r²SCAN+rVV10 this path's own products lie 0.2 eV above the saddle. Only a part of the step has a saddle."}, {"member": "β-PbF₂(111)", "note": "F* + AlCl(CH₃)₂ → Cl* + AlF(CH₃)₂. Al goes to a bridging F that isn't bonded to that Pb atom. With a first anionic ligand this site rebuilds locally, which in three cases gained only 0.1 to 0.2 eV in r²SCAN+rVV10. The other methods probably differ mostly over that, and not over the exchange. The vacancy rebuilds likewise. It's on the prepared surface, which can rebuild to a lower form. The path rises with no saddle."}, {"member": "β-Si₃N₄(0001) with 6.0 F and 6.0 NH per nm²", "note": "F* + AlCl(CH₃)₂ → Cl* + AlF(CH₃)₂. Al goes to a terminal F of the same Si atom. The Al–F bond is already made at the path's start, and its forming may have a barrier. Its own record lists a doubt.", "r²SCAN+rVV10": 0.64, "CCSD(T) on a cluster": 0.76, "HSE06-D3(BJ)": 0.62, "rev-vdW-DF2": 0.67, "RPBE": 1.66, "ωB97M-V": 0.65}, {"member": "β-ZrF₄(-111)", "note": "No reliable value was found."}, {"member": "β-ZrF₄(100)", "note": "F* + AlCl(CH₃)₂ → Cl* + AlF(CH₃)₂. Al goes to a terminal F of the same Zr atom. The Al–F bond is already made at the path's start, and its forming may have a barrier. In r²SCAN+rVV10 this path's own products lie 1.5 eV above the saddle. Its own record lists a doubt.", "r²SCAN+rVV10": -1.48, "HSE06-D3(BJ)": -1.36, "rev-vdW-DF2": -1.15, "RPBE": -0.05, "ωB97M-V": -1.46}, {"member": "β-ZrF₄(100) with one added ZrF₄ unit", "note": "F* + AlCl(CH₃)₂ → Cl* + AlF(CH₃)₂. Al goes to a terminal F that isn't bonded to that Zr atom. The Al–F bond is already made at the path's start, and its forming may have a barrier. In r²SCAN+rVV10 this path's own products lie 1.4 eV above the saddle. Its starting surface lies 0.1 eV above its lowest form. Its own record lists a doubt. Its saddle is very loose, or another motion's.", "r²SCAN+rVV10": -1.22, "HSE06-D3(BJ)": -1.21, "rev-vdW-DF2": -1.0, "RPBE": -0.15, "ωB97M-V": -1.16}], "agreement": {"margin": 0.03, "all methods but RPBE and CCSD(T) on a cluster": {"on_each_member's_sign": {"agree": 31, "disagree": 0}, "on_each_pair's_order": {"agree": 404, "disagree": 31, "too_close_to_tell": 30}}, "all methods": {"on_each_member's_sign": {"agree": 19, "disagree": 11, "too_close_to_tell": 1}, "on_each_pair's_order": {"agree": 330, "disagree": 99, "too_close_to_tell": 36}}, "HSE06-D3(BJ) against r²SCAN+rVV10": {"on_each_member's_sign": {"agree": 31, "disagree": 0}, "on_each_pair's_order": {"agree": 419, "disagree": 13, "too_close_to_tell": 33}, "mean_difference": 0.0716, "mean_absolute_difference_as_percent_of_the_mean_size": 7.7, "mean_absolute_difference_in_changes_between_members_as_percent_of_their_mean_size": 17.4}, "rev-vdW-DF2 against r²SCAN+rVV10": {"on_each_member's_sign": {"agree": 31, "disagree": 0}, "on_each_pair's_order": {"agree": 422, "disagree": 17, "too_close_to_tell": 26}, "mean_difference": 0.273, "mean_absolute_difference_as_percent_of_the_mean_size": 20.3, "mean_absolute_difference_in_changes_between_members_as_percent_of_their_mean_size": 20.2}, "ωB97M-V against r²SCAN+rVV10": {"on_each_member's_sign": {"agree": 29, "disagree": 0}, "on_each_pair's_order": {"agree": 385, "disagree": 0, "too_close_to_tell": 21}, "mean_difference": 0.0121, "mean_absolute_difference_as_percent_of_the_mean_size": 2.8, "mean_absolute_difference_in_changes_between_members_as_percent_of_their_mean_size": 7.1}, "RPBE against r²SCAN+rVV10": {"on_each_member's_sign": {"agree": 19, "disagree": 11, "too_close_to_tell": 1}, "on_each_pair's_order": {"agree": 341, "disagree": 89, "too_close_to_tell": 35}, "mean_difference": 1.28, "mean_absolute_difference_as_percent_of_the_mean_size": 94.4, "mean_absolute_difference_in_changes_between_members_as_percent_of_their_mean_size": 54.6}, "CCSD(T) on a cluster against r²SCAN+rVV10": {"on_each_member's_sign": {"agree": 2, "disagree": 0}, "on_each_pair's_order": {"agree": 1, "disagree": 0}, "mean_difference": 0.14, "mean_absolute_difference_as_percent_of_the_mean_size": 31.8, "mean_absolute_difference_in_changes_between_members_as_percent_of_their_mean_size": 10.0}}}, {"quantity": "the adsorption energy, in eV", "methods_and_checks": [{"for": ["CaF₂(111)", "CdF₂(111)", "GaF₃(01-12) at its fivefold site", "GaF₃(01-12) at its sixfold site", "GaN(0001), with three F for every four top Ga atoms", "HfF₄(-111)", "HfF₄(100)", "HfF₄(100) with one added HfF₄ unit", "InF₃(01-12)", "LaF₃(0001)", "LiF(100)", "MgF₂(110)", "NiF₂(110)", "ScF₃(100) at its fivefold site", "ScF₃(100) at its sixfold site", "SnF₄(001)", "YF₃(010)", "ZnF₂(110)", "ZnF₂(110) with one added ZnF₂ unit", "amorphous AlF₃", "amorphous AlOF", "amorphous Al₂O₃ with 7.2 F per nm²", "amorphous HfOF₂", "amorphous HfO₂ with 6.7 F per nm²", "amorphous ZrF₄", "fluorinated bixbyite In₂O₃(111), with 3.4 F per nm²", "fluorinated monoclinic HfO₂(-111), with 18.3 F per nm²", "fluorinated monoclinic ZrO₂(-111), with 18.0 F per nm²", "fluorinated rutile SnO₂(110), with 9.3 F per nm²", "fluorinated wurtzite ZnO(10-10), with 11.9 F per nm²", "fluorinated α-Al₂O₃(0001), with 10.2 F per nm²", "fluorinated α-Al₂O₃(0001), with 15.3 F per nm²", "fluorinated β-Ga₂O₃(010), with 11.6 F per nm²", "α-AlF₃(01-12) at its fivefold site", "α-AlF₃(01-12) at its sixfold site", "α-AlF₃(01-12) with one added AlF₃ unit", "α-AlF₃(11-20)", "α-cristobalite SiO₂(101) with 4.9 F per nm²", "β-PbF₂(111)", "β-ZrF₄(-111)", "β-ZrF₄(100)", "β-ZrF₄(100) with one added ZrF₄ unit"], "about": "A model of a step in thermal atomic layer etching. Materials and reagents are varied systematically, so this pair needn't be a known or workable etch. A star marks what is bound to the surface. Each gas is the one written molecule, though some would condense or form dimers, as those of Al and Ga do strongly. Plane-wave PAW DFT on slabs in the DFT code, with no zero-point terms. A learned potential proposed the structures, r²SCAN+rVV10 converged them, and any other method is a single point on those. This sort missed our check against the temperatures at which chlorosilanes begin to exchange Cl for F on fluoride powders, which tests only an order. Over 14 cases, the path's highest point over the free reagent in r²SCAN+rVV10 put 16 of 22 like pairs (73%) in the measured order, where the mark was 75% and chance gives 50%. No other reagent or sort of surface was tested. Si(CH₃)₄, which doesn't react, lay above SiCl₄ on 5 of the 5 fluorides that have both values, where the mark was 5 of 6. No single step's measured barrier was found. RPBE has no dispersion term, so can put a state that dispersion binds, as it does a large adsorbed molecule, far too high. The methods' agreement is therefore also counted without it. A search with twice the effort and another seed led DFT to a highest saddle or a product over 0.1 eV lower in 8 of 28 repeated cases (by up to 1.19 eV), and to another sort of outcome in 3. On bare oxides alone, it found a lower one in 4 of 7. "}, {"for": ["amorphous SiO₂ with 4.1 F per nm²", "β-Si₃N₄(0001) with 6.0 F and 6.0 NH per nm²"], "about": "A model of a step in thermal atomic layer etching. Materials and reagents are varied systematically, so this pair needn't be a known or workable etch. A star marks what is bound to the surface. Each gas is the one written molecule, though some would condense or form dimers, as those of Al and Ga do strongly. Plane-wave PAW DFT on slabs in the DFT code, with no zero-point terms. A learned potential proposed the structures, r²SCAN+rVV10 converged them, and any other method is a single point on those. This sort missed our check against the temperatures at which chlorosilanes begin to exchange Cl for F on fluoride powders, which tests only an order. Over 14 cases, the path's highest point over the free reagent in r²SCAN+rVV10 put 16 of 22 like pairs (73%) in the measured order, where the mark was 75% and chance gives 50%. No other reagent or sort of surface was tested. Si(CH₃)₄, which doesn't react, lay above SiCl₄ on 5 of the 5 fluorides that have both values, where the mark was 5 of 6. No single step's measured barrier was found. RPBE has no dispersion term, so can put a state that dispersion binds, as it does a large adsorbed molecule, far too high. The methods' agreement is therefore also counted without it. A value “on a cluster” is a hybrid's on the slab, corrected to the named method on a cluster that is cut from it, and so isn't independent of that hybrid's. A search with twice the effort and another seed led DFT to a highest saddle or a product over 0.1 eV lower in 8 of 28 repeated cases (by up to 1.19 eV), and to another sort of outcome in 3. On bare oxides alone, it found a lower one in 4 of 7. "}], "members": [{"member": "CaF₂(111)", "note": "F* + AlCl(CH₃)₂ → Cl* + AlF(CH₃)₂. The gas is bound as an adduct, by its Al to the surface's F. Its own record lists a doubt.", "r²SCAN+rVV10": -1.84, "HSE06-D3(BJ)": -1.92, "rev-vdW-DF2": -1.5, "RPBE": -0.6, "ωB97M-V": -1.74}, {"member": "CdF₂(111)", "note": "F* + AlCl(CH₃)₂ → Cl* + AlF(CH₃)₂. The gas is bound as an adduct, by its Al to the surface's F.", "r²SCAN+rVV10": -2.06, "HSE06-D3(BJ)": -2.06, "rev-vdW-DF2": -1.71, "RPBE": -0.74, "ωB97M-V": -1.96}, {"member": "GaF₃(01-12) at its fivefold site", "note": "F* + AlCl(CH₃)₂ → Cl* + AlF(CH₃)₂. The gas is bound as an adduct, by its Al to the surface's F. Once the gas had left, the ligand moved to another atom.", "r²SCAN+rVV10": -2.33, "HSE06-D3(BJ)": -2.2, "rev-vdW-DF2": -2.0, "RPBE": -1.06, "ωB97M-V": -2.27}, {"member": "GaF₃(01-12) at its sixfold site", "note": "F* + AlCl(CH₃)₂ → Cl* + AlF(CH₃)₂. The gas is bound as an adduct, by its Al to the surface's F. Its own record lists a doubt.", "r²SCAN+rVV10": -2.52, "HSE06-D3(BJ)": -2.4, "rev-vdW-DF2": -2.2, "RPBE": -1.25, "ωB97M-V": -2.47}, {"member": "GaN(0001), with three F for every four top Ga atoms", "note": "F* + AlCl(CH₃)₂ → Cl* + AlF(CH₃)₂. The gas is bound as an adduct, by its Al to the surface's F. Its own record lists a doubt.", "r²SCAN+rVV10": -3.25, "HSE06-D3(BJ)": -3.47, "rev-vdW-DF2": -2.73, "RPBE": -1.54, "ωB97M-V": -3.16}, {"member": "HfF₄(-111)", "note": "F* + AlCl(CH₃)₂ → Cl* + AlF(CH₃)₂. The gas is bound as an adduct, by its Al to the surface's F.", "r²SCAN+rVV10": -1.75, "HSE06-D3(BJ)": -1.64, "rev-vdW-DF2": -1.37, "RPBE": -0.21, "ωB97M-V": -1.7}, {"member": "HfF₄(100)", "note": "F* + AlCl(CH₃)₂ → Cl* + AlF(CH₃)₂. The gas is bound as an adduct, by its Al to the surface's F.", "r²SCAN+rVV10": -1.85, "HSE06-D3(BJ)": -1.74, "rev-vdW-DF2": -1.45, "RPBE": -0.3, "ωB97M-V": -1.82}, {"member": "HfF₄(100) with one added HfF₄ unit", "note": "F* + AlCl(CH₃)₂ → Cl* + AlF(CH₃)₂. The gas is bound as an adduct, by its Al to the surface's F. Its starting surface lies 0.1 eV above its lowest form. Its own record lists a doubt.", "r²SCAN+rVV10": -1.94, "HSE06-D3(BJ)": -1.8, "rev-vdW-DF2": -1.51, "RPBE": -0.13, "ωB97M-V": -1.99}, {"member": "InF₃(01-12)", "note": "F* + AlCl(CH₃)₂ → Cl* + AlF(CH₃)₂. The gas is bound as an adduct, by its Al to the surface's F. Its own record lists a doubt.", "r²SCAN+rVV10": -2.15, "HSE06-D3(BJ)": -2.15, "rev-vdW-DF2": -1.92, "RPBE": -1.18, "ωB97M-V": -2.1}, {"member": "LaF₃(0001)", "note": "F* + AlCl(CH₃)₂ → Cl* + AlF(CH₃)₂. The gas is bound as an adduct, by its Al to the surface's F. Its own record lists a doubt.", "r²SCAN+rVV10": -1.94, "HSE06-D3(BJ)": -2.01, "rev-vdW-DF2": -1.62, "RPBE": -0.64, "ωB97M-V": -1.92}, {"member": "LiF(100)", "note": "F* + AlCl(CH₃)₂ → Cl* + AlF(CH₃)₂. The gas is bound as an adduct, by its Al to the surface's F.", "r²SCAN+rVV10": -1.44, "HSE06-D3(BJ)": -1.65, "rev-vdW-DF2": -1.19, "RPBE": -0.46, "ωB97M-V": -1.38}, {"member": "MgF₂(110)", "note": "F* + AlCl(CH₃)₂ → Cl* + AlF(CH₃)₂. The gas is bound as an adduct, by its Al to the surface's F. Once the gas had left, the ligand moved to another atom. Its own record lists a doubt.", "r²SCAN+rVV10": -1.97, "HSE06-D3(BJ)": -1.99, "rev-vdW-DF2": -1.68, "RPBE": -0.87, "ωB97M-V": -1.91}, {"member": "NiF₂(110)", "note": "F* + AlCl(CH₃)₂ → Cl* + AlF(CH₃)₂. The gas is bound as an adduct, by its Al to the surface's F. Once the gas had left, the ligand moved to another atom. Its own record lists a doubt.", "r²SCAN+rVV10": -2.34, "HSE06-D3(BJ)": -2.03, "rev-vdW-DF2": -1.99, "RPBE": -0.6, "ωB97M-V": -2.21}, {"member": "ScF₃(100) at its fivefold site", "note": "F* + AlCl(CH₃)₂ → Cl* + AlF(CH₃)₂. The gas is bound as an adduct, by its Al to the surface's F. Its own record lists a doubt.", "r²SCAN+rVV10": -2.35, "HSE06-D3(BJ)": -2.23, "rev-vdW-DF2": -1.92, "RPBE": -0.89, "ωB97M-V": -2.32}, {"member": "ScF₃(100) at its sixfold site", "note": "F* + AlCl(CH₃)₂ → Cl* + AlF(CH₃)₂. The gas is bound as an adduct, by its Al to the surface's F.", "r²SCAN+rVV10": -2.36, "HSE06-D3(BJ)": -2.24, "rev-vdW-DF2": -1.93, "RPBE": -0.89, "ωB97M-V": -2.33}, {"member": "SnF₄(001)", "note": "F* + AlCl(CH₃)₂ → Cl* + AlF(CH₃)₂. The gas is bound as an adduct, by its Al to the surface's F. A ligand has all but passed to the surface. Its own record lists a doubt.", "r²SCAN+rVV10": -1.49, "HSE06-D3(BJ)": -1.32, "rev-vdW-DF2": -1.59, "RPBE": -0.97}, {"member": "YF₃(010)", "note": "F* + AlCl(CH₃)₂ → Cl* + AlF(CH₃)₂. The gas is bound as an adduct, by its Al to the surface's F.", "r²SCAN+rVV10": -1.6, "HSE06-D3(BJ)": -1.58, "rev-vdW-DF2": -1.3, "RPBE": -0.3, "ωB97M-V": -1.56}, {"member": "ZnF₂(110)", "note": "F* + AlCl(CH₃)₂ → Cl* + AlF(CH₃)₂. The gas is bound as an adduct, by its Al to the surface's F. Its own record lists a doubt.", "r²SCAN+rVV10": -2.22, "HSE06-D3(BJ)": -1.97, "rev-vdW-DF2": -1.73, "RPBE": -0.29, "ωB97M-V": -2.1}, {"member": "ZnF₂(110) with one added ZnF₂ unit", "note": "F* + AlCl(CH₃)₂ → Cl* + AlF(CH₃)₂. The gas is bound as an adduct, by its Al to the surface's F. Its own record lists a doubt.", "r²SCAN+rVV10": -2.45, "HSE06-D3(BJ)": -2.39, "rev-vdW-DF2": -2.15, "RPBE": -1.27, "ωB97M-V": -2.37}, {"member": "amorphous AlF₃", "note": "F* + AlCl(CH₃)₂ → Cl* + AlF(CH₃)₂. The gas is bound as an adduct, by its Al to the surface's F. Its own record lists a doubt.", "r²SCAN+rVV10": -2.11, "HSE06-D3(BJ)": -2.05, "rev-vdW-DF2": -1.84, "RPBE": -1.01, "ωB97M-V": -2.06}, {"member": "amorphous AlOF", "note": "F* + AlCl(CH₃)₂ → Cl* + AlF(CH₃)₂. The gas is bound as an adduct, by its Al to the surface's F. Its starting surface lies 0.2 eV above its lowest form. Its own record lists a doubt.", "r²SCAN+rVV10": -2.2, "HSE06-D3(BJ)": -2.18, "rev-vdW-DF2": -2.02, "RPBE": -1.3, "ωB97M-V": -2.17}, {"member": "amorphous Al₂O₃ with 7.2 F per nm²", "note": "F* + AlCl(CH₃)₂ → Cl* + AlF(CH₃)₂. The gas is bound as an adduct, by its Al to the surface's F. It's on the prepared surface, which can rebuild to a lower form. Its own record lists a doubt.", "r²SCAN+rVV10": -1.98, "HSE06-D3(BJ)": -2.03, "rev-vdW-DF2": -1.71, "RPBE": -0.91, "ωB97M-V": -1.95}, {"member": "amorphous HfOF₂", "note": "F* + AlCl(CH₃)₂ → Cl* + AlF(CH₃)₂. The gas is bound as an adduct, by its Al to the surface's F. Its starting surface lies 0.2 eV above its lowest form. Its own record lists a doubt.", "r²SCAN+rVV10": -2.01, "HSE06-D3(BJ)": -2.0, "rev-vdW-DF2": -1.64, "RPBE": -0.46, "ωB97M-V": -2.02}, {"member": "amorphous HfO₂ with 6.7 F per nm²", "note": "F* + AlCl(CH₃)₂ → Cl* + AlF(CH₃)₂. The gas is bound as an adduct, by its Al to the surface's O. The whole face can rebuild to a lower form. Its starting surface lies 0.2 eV above its lowest form. Its own record lists a doubt.", "r²SCAN+rVV10": -2.03, "HSE06-D3(BJ)": -2.16, "rev-vdW-DF2": -1.68, "RPBE": -0.45, "ωB97M-V": -2.09}, {"member": "amorphous SiO₂ with 4.1 F per nm²", "note": "F* + AlCl(CH₃)₂ → Cl* + AlF(CH₃)₂. The gas is bound as an adduct, by its Al to the surface's F. It's on the prepared surface, which can rebuild to a lower form. Its own record lists a doubt.", "r²SCAN+rVV10": -0.8, "CCSD(T) on a cluster": -0.78, "HSE06-D3(BJ)": -0.83, "rev-vdW-DF2": -0.65, "RPBE": 0.12, "ωB97M-V": -0.82}, {"member": "amorphous ZrF₄", "note": "F* + AlCl(CH₃)₂ → Cl* + AlF(CH₃)₂. The gas is bound as an adduct, by its Al to the surface's F. Its own record lists a doubt.", "r²SCAN+rVV10": -1.64, "HSE06-D3(BJ)": -1.54, "rev-vdW-DF2": -1.29, "RPBE": -0.18, "ωB97M-V": -1.6}, {"member": "fluorinated bixbyite In₂O₃(111), with 3.4 F per nm²", "note": "F* + AlCl(CH₃)₂ → Cl* + AlF(CH₃)₂. The gas is bound as an adduct, by its Al to the surface's F. Its own record lists a doubt.", "r²SCAN+rVV10": -2.39, "HSE06-D3(BJ)": -2.49, "rev-vdW-DF2": -2.05, "RPBE": -1.17, "ωB97M-V": -2.38}, {"member": "fluorinated monoclinic HfO₂(-111), with 18.3 F per nm²", "note": "F* + AlCl(CH₃)₂ → Cl* + AlF(CH₃)₂. The gas is bound as an adduct, by its Al to the surface's F. Once the gas had left, the ligand moved to another atom. It's on the prepared surface, which can rebuild to a lower form. Its own record lists a doubt.", "r²SCAN+rVV10": -1.47, "HSE06-D3(BJ)": -1.58, "rev-vdW-DF2": -1.16, "RPBE": 0.01, "ωB97M-V": -1.5}, {"member": "fluorinated monoclinic ZrO₂(-111), with 18.0 F per nm²", "note": "F* + AlCl(CH₃)₂ → Cl* + AlF(CH₃)₂. The gas is bound as an adduct, by its Al to the surface's F. It's on the prepared surface, which can rebuild to a lower form. Its own record lists a doubt.", "r²SCAN+rVV10": -1.45, "HSE06-D3(BJ)": -1.6, "rev-vdW-DF2": -1.19, "RPBE": -0.04, "ωB97M-V": -1.49}, {"member": "fluorinated rutile SnO₂(110), with 9.3 F per nm²", "note": "No reliable value was found."}, {"member": "fluorinated wurtzite ZnO(10-10), with 11.9 F per nm²", "note": "F* + AlCl(CH₃)₂ → Cl* + AlF(CH₃)₂. The gas is bound as an adduct, by its Al to the surface's F. It's on the prepared surface, which can rebuild to a lower form.", "r²SCAN+rVV10": -2.04, "HSE06-D3(BJ)": -1.95, "rev-vdW-DF2": -1.69, "RPBE": -0.59}, {"member": "fluorinated α-Al₂O₃(0001), with 10.2 F per nm²", "note": "F* + AlCl(CH₃)₂ → Cl* + AlF(CH₃)₂. The gas is bound as an adduct, by its Al to the surface's F. It's on the prepared surface, which can rebuild to a lower form. Its own record lists a doubt.", "r²SCAN+rVV10": -1.77, "HSE06-D3(BJ)": -1.78, "rev-vdW-DF2": -1.55, "RPBE": -0.76, "ωB97M-V": -1.75}, {"member": "fluorinated α-Al₂O₃(0001), with 15.3 F per nm²", "note": "F* + AlCl(CH₃)₂ → Cl* + AlF(CH₃)₂. Its own record lists a doubt.", "r²SCAN+rVV10": -0.4, "HSE06-D3(BJ)": -0.51, "rev-vdW-DF2": -0.34, "RPBE": 0.23, "ωB97M-V": -0.43}, {"member": "fluorinated β-Ga₂O₃(010), with 11.6 F per nm²", "note": "F* + AlCl(CH₃)₂ → Cl* + AlF(CH₃)₂. The gas is bound as an adduct, by its Al to the surface's F. Once the gas had left, the ligand moved to another atom. It's on the prepared surface, which can rebuild to a lower form.", "r²SCAN+rVV10": -2.41, "HSE06-D3(BJ)": -2.27, "rev-vdW-DF2": -1.99, "RPBE": -0.75, "ωB97M-V": -2.32}, {"member": "α-AlF₃(01-12) at its fivefold site", "note": "No reliable value was found."}, {"member": "α-AlF₃(01-12) at its sixfold site", "note": "F* + AlCl(CH₃)₂ → Cl* + AlF(CH₃)₂. The gas is bound as an adduct, by its Al to the surface's F. Its own record lists a doubt.", "r²SCAN+rVV10": -2.34, "HSE06-D3(BJ)": -2.25, "rev-vdW-DF2": -2.04, "RPBE": -1.13, "ωB97M-V": -2.29}, {"member": "α-AlF₃(01-12) with one added AlF₃ unit", "note": "F* + AlCl(CH₃)₂ → Cl* + AlF(CH₃)₂. The gas is bound as an adduct, by its Al to the surface's F. Its own record lists a doubt.", "r²SCAN+rVV10": -2.31, "HSE06-D3(BJ)": -2.21, "rev-vdW-DF2": -1.96, "RPBE": -0.96, "ωB97M-V": -2.25}, {"member": "α-AlF₃(11-20)", "note": "F* + AlCl(CH₃)₂ → Cl* + AlF(CH₃)₂. The gas is bound as an adduct, by its Al to the surface's F. Its own record lists a doubt.", "r²SCAN+rVV10": -2.4, "HSE06-D3(BJ)": -2.26, "rev-vdW-DF2": -2.0, "RPBE": -0.94, "ωB97M-V": -2.29}, {"member": "α-cristobalite SiO₂(101) with 4.9 F per nm²", "note": "F* + AlCl(CH₃)₂ → Cl* + AlF(CH₃)₂. The gas is bound as an adduct, by its Al to the surface's F. Its own record lists a doubt.", "r²SCAN+rVV10": -0.59, "HSE06-D3(BJ)": -0.6, "rev-vdW-DF2": -0.46, "RPBE": 0.13, "ωB97M-V": -0.6}, {"member": "β-PbF₂(111)", "note": "F* + AlCl(CH₃)₂ → Cl* + AlF(CH₃)₂. The gas is bound as an adduct, by its Al to the surface's F. With a first anionic ligand this site rebuilds locally, which in three cases gained only 0.1 to 0.2 eV in r²SCAN+rVV10. The other methods probably differ mostly over that, and not over the exchange. The vacancy rebuilds likewise. It's on the prepared surface, which can rebuild to a lower form. Its own record lists a doubt.", "r²SCAN+rVV10": -2.37, "HSE06-D3(BJ)": -2.05, "rev-vdW-DF2": -1.53, "RPBE": -0.12, "ωB97M-V": -2.32}, {"member": "β-Si₃N₄(0001) with 6.0 F and 6.0 NH per nm²", "note": "F* + AlCl(CH₃)₂ → Cl* + AlF(CH₃)₂. The gas is bound as an adduct, by its Al to the surface's F. Its own record lists a doubt.", "r²SCAN+rVV10": -0.9, "CCSD(T) on a cluster": -0.91, "HSE06-D3(BJ)": -0.97, "rev-vdW-DF2": -0.75, "RPBE": 0.07, "ωB97M-V": -0.92}, {"member": "β-ZrF₄(-111)", "note": "F* + AlCl(CH₃)₂ → Cl* + AlF(CH₃)₂. The gas is bound as an adduct, by its Al to the surface's F. Its own record lists a doubt.", "r²SCAN+rVV10": -1.33, "HSE06-D3(BJ)": -1.33, "rev-vdW-DF2": -1.05, "RPBE": -0.06, "ωB97M-V": -1.34}, {"member": "β-ZrF₄(100)", "note": "F* + AlCl(CH₃)₂ → Cl* + AlF(CH₃)₂. The gas is bound as an adduct, by its Al to the surface's F. Its own record lists a doubt.", "r²SCAN+rVV10": -1.79, "HSE06-D3(BJ)": -1.7, "rev-vdW-DF2": -1.4, "RPBE": -0.25, "ωB97M-V": -1.74}, {"member": "β-ZrF₄(100) with one added ZrF₄ unit", "note": "F* + AlCl(CH₃)₂ → Cl* + AlF(CH₃)₂. The gas is bound as an adduct, by its Al to the surface's F. Its starting surface lies 0.1 eV above its lowest form. Its own record lists a doubt.", "r²SCAN+rVV10": -1.87, "HSE06-D3(BJ)": -1.74, "rev-vdW-DF2": -1.45, "RPBE": -0.09, "ωB97M-V": -1.89}], "agreement": {"margin": 0.03, "all methods but RPBE and CCSD(T) on a cluster": {"on_each_member's_sign": {"agree": 42, "disagree": 0}, "on_each_pair's_order": {"agree": 705, "disagree": 75, "too_close_to_tell": 81}}, "all methods": {"on_each_member's_sign": {"agree": 37, "disagree": 4, "too_close_to_tell": 1}, "on_each_pair's_order": {"agree": 622, "disagree": 165, "too_close_to_tell": 74}}, "HSE06-D3(BJ) against r²SCAN+rVV10": {"on_each_member's_sign": {"agree": 42, "disagree": 0}, "on_each_pair's_order": {"agree": 752, "disagree": 30, "too_close_to_tell": 79}, "mean_difference": 0.0376, "mean_absolute_difference_as_percent_of_the_mean_size": 5.4, "mean_absolute_difference_in_changes_between_members_as_percent_of_their_mean_size": 23.5}, "rev-vdW-DF2 against r²SCAN+rVV10": {"on_each_member's_sign": {"agree": 42, "disagree": 0}, "on_each_pair's_order": {"agree": 751, "disagree": 36, "too_close_to_tell": 74}, "mean_difference": 0.322, "mean_absolute_difference_as_percent_of_the_mean_size": 17.1, "mean_absolute_difference_in_changes_between_members_as_percent_of_their_mean_size": 24.1}, "ωB97M-V against r²SCAN+rVV10": {"on_each_member's_sign": {"agree": 40, "disagree": 0}, "on_each_pair's_order": {"agree": 718, "disagree": 3, "too_close_to_tell": 59}, "mean_difference": 0.0348, "mean_absolute_difference_as_percent_of_the_mean_size": 2.6, "mean_absolute_difference_in_changes_between_members_as_percent_of_their_mean_size": 9.1}, "RPBE against r²SCAN+rVV10": {"on_each_member's_sign": {"agree": 37, "disagree": 4, "too_close_to_tell": 1}, "on_each_pair's_order": {"agree": 654, "disagree": 136, "too_close_to_tell": 71}, "mean_difference": 1.32, "mean_absolute_difference_as_percent_of_the_mean_size": 69.2, "mean_absolute_difference_in_changes_between_members_as_percent_of_their_mean_size": 66.2}, "CCSD(T) on a cluster against r²SCAN+rVV10": {"on_each_member's_sign": {"agree": 2, "disagree": 0}, "on_each_pair's_order": {"agree": 1, "disagree": 0}, "mean_difference": 0.005, "mean_absolute_difference_as_percent_of_the_mean_size": 1.8, "mean_absolute_difference_in_changes_between_members_as_percent_of_their_mean_size": 30.0}}}, {"quantity": "the reaction energy, in eV", "methods_and_checks": [{"for": ["CaF₂(111)", "CdF₂(111)", "GaF₃(01-12) at its fivefold site", "GaF₃(01-12) at its sixfold site", "GaN(0001), with three F for every four top Ga atoms", "HfF₄(-111)", "HfF₄(100)", "HfF₄(100) with one added HfF₄ unit", "InF₃(01-12)", "LaF₃(0001)", "LiF(100)", "MgF₂(110)", "NiF₂(110)", "ScF₃(100) at its fivefold site", "ScF₃(100) at its sixfold site", "SnF₄(001)", "YF₃(010)", "ZnF₂(110)", "ZnF₂(110) with one added ZnF₂ unit", "amorphous AlF₃", "amorphous AlOF", "amorphous Al₂O₃ with 7.2 F per nm²", "amorphous HfF₄", "amorphous HfOF₂", "amorphous HfO₂ with 6.7 F per nm²", "amorphous ZrF₄", "fluorinated bixbyite In₂O₃(111), with 3.4 F per nm²", "fluorinated monoclinic HfO₂(-111), with 18.3 F per nm²", "fluorinated monoclinic ZrO₂(-111), with 18.0 F per nm²", "fluorinated rutile SnO₂(110), with 9.3 F per nm²", "fluorinated wurtzite ZnO(10-10), with 11.9 F per nm²", "fluorinated α-Al₂O₃(0001), with 10.2 F per nm²", "fluorinated α-Al₂O₃(0001), with 15.3 F per nm²", "fluorinated β-Ga₂O₃(010), with 11.6 F per nm²", "α-AlF₃(01-12) at its fivefold site", "α-AlF₃(01-12) at its sixfold site", "α-AlF₃(01-12) with one added AlF₃ unit", "α-AlF₃(11-20)", "α-cristobalite SiO₂(101) with 4.9 F per nm²", "β-PbF₂(111)", "β-ZrF₄(-111)", "β-ZrF₄(100)", "β-ZrF₄(100) with one added ZrF₄ unit"], "about": "A model of a step in thermal atomic layer etching. Materials and reagents are varied systematically, so this pair needn't be a known or workable etch. A star marks what is bound to the surface. Each gas is the one written molecule, though some would condense or form dimers, as those of Al and Ga do strongly. Plane-wave PAW DFT on slabs in the DFT code, with no zero-point terms. A learned potential proposed the structures, r²SCAN+rVV10 converged them, and any other method is a single point on those. This sort missed our check against the temperatures at which chlorosilanes begin to exchange Cl for F on fluoride powders, which tests only an order. Over 14 cases, the path's highest point over the free reagent in r²SCAN+rVV10 put 16 of 22 like pairs (73%) in the measured order, where the mark was 75% and chance gives 50%. No other reagent or sort of surface was tested. Si(CH₃)₄, which doesn't react, lay above SiCl₄ on 5 of the 5 fluorides that have both values, where the mark was 5 of 6. No single step's measured barrier was found. RPBE has no dispersion term, so can put a state that dispersion binds, as it does a large adsorbed molecule, far too high. The methods' agreement is therefore also counted without it. A search with twice the effort and another seed led DFT to a highest saddle or a product over 0.1 eV lower in 8 of 28 repeated cases (by up to 1.19 eV), and to another sort of outcome in 3. On bare oxides alone, it found a lower one in 4 of 7. "}, {"for": ["amorphous SiO₂ with 4.1 F per nm²", "β-Si₃N₄(0001) with 6.0 F and 6.0 NH per nm²"], "about": "A model of a step in thermal atomic layer etching. Materials and reagents are varied systematically, so this pair needn't be a known or workable etch. A star marks what is bound to the surface. Each gas is the one written molecule, though some would condense or form dimers, as those of Al and Ga do strongly. Plane-wave PAW DFT on slabs in the DFT code, with no zero-point terms. A learned potential proposed the structures, r²SCAN+rVV10 converged them, and any other method is a single point on those. This sort missed our check against the temperatures at which chlorosilanes begin to exchange Cl for F on fluoride powders, which tests only an order. Over 14 cases, the path's highest point over the free reagent in r²SCAN+rVV10 put 16 of 22 like pairs (73%) in the measured order, where the mark was 75% and chance gives 50%. No other reagent or sort of surface was tested. Si(CH₃)₄, which doesn't react, lay above SiCl₄ on 5 of the 5 fluorides that have both values, where the mark was 5 of 6. No single step's measured barrier was found. RPBE has no dispersion term, so can put a state that dispersion binds, as it does a large adsorbed molecule, far too high. The methods' agreement is therefore also counted without it. A value “on a cluster” is a hybrid's on the slab, corrected to the named method on a cluster that is cut from it, and so isn't independent of that hybrid's. A search with twice the effort and another seed led DFT to a highest saddle or a product over 0.1 eV lower in 8 of 28 repeated cases (by up to 1.19 eV), and to another sort of outcome in 3. On bare oxides alone, it found a lower one in 4 of 7. "}], "members": [{"member": "CaF₂(111)", "note": "F* + AlCl(CH₃)₂ → Cl* + AlF(CH₃)₂. Its own record lists a doubt.", "r²SCAN+rVV10": -0.41, "HSE06-D3(BJ)": -0.47, "rev-vdW-DF2": -0.35, "RPBE": -0.2, "ωB97M-V": -0.42}, {"member": "CdF₂(111)", "note": "F* + AlCl(CH₃)₂ → Cl* + AlF(CH₃)₂.", "r²SCAN+rVV10": -0.98, "HSE06-D3(BJ)": -1.06, "rev-vdW-DF2": -0.98, "RPBE": -0.74, "ωB97M-V": -0.98}, {"member": "GaF₃(01-12) at its fivefold site", "note": "F* + AlCl(CH₃)₂ → Cl* + AlF(CH₃)₂. Once the gas had left, the ligand moved to another atom. A first search with the ligand held on the reacting atom put it 0.2 eV higher in r²SCAN+rVV10.", "r²SCAN+rVV10": -0.43, "HSE06-D3(BJ)": -0.46, "rev-vdW-DF2": -0.48, "RPBE": -0.33, "ωB97M-V": -0.48}, {"member": "GaF₃(01-12) at its sixfold site", "note": "F* + AlCl(CH₃)₂ → Cl* + AlF(CH₃)₂. Its own record lists a doubt.", "r²SCAN+rVV10": -0.43, "HSE06-D3(BJ)": -0.46, "rev-vdW-DF2": -0.48, "RPBE": -0.34, "ωB97M-V": -0.48}, {"member": "GaN(0001), with three F for every four top Ga atoms", "note": "F* + AlCl(CH₃)₂ → Cl* + AlF(CH₃)₂. Its own record lists a doubt.", "r²SCAN+rVV10": -0.63, "HSE06-D3(BJ)": -0.68, "rev-vdW-DF2": -0.64, "RPBE": -0.46, "ωB97M-V": -0.67}, {"member": "HfF₄(-111)", "note": "F* + AlCl(CH₃)₂ → Cl* + AlF(CH₃)₂.", "r²SCAN+rVV10": -0.01, "HSE06-D3(BJ)": -0.03, "rev-vdW-DF2": -0.01, "RPBE": 0.11, "ωB97M-V": -0.02}, {"member": "HfF₄(100)", "note": "F* + AlCl(CH₃)₂ → Cl* + AlF(CH₃)₂.", "r²SCAN+rVV10": 0.02, "HSE06-D3(BJ)": 0.0, "rev-vdW-DF2": 0.01, "RPBE": 0.15, "ωB97M-V": 0.01}, {"member": "HfF₄(100) with one added HfF₄ unit", "note": "F* + AlCl(CH₃)₂ → Cl* + AlF(CH₃)₂. The surfaces before and after are each in the lowest form that was found with the ligand on that atom, and not the path's own. Any moves count from a rebuilt surface, 0.09 eV below the prepared one in r²SCAN+rVV10, in which the Hf atom has 6 F as neighbours. r²SCAN+rVV10 chose those forms, and in rev-vdW-DF2, RPBE and HSE06-D3(BJ) the path's own starting surface is lower, and in rev-vdW-DF2 and RPBE the path's own product is lower. Its own record lists a doubt.", "r²SCAN+rVV10": 0.01, "rev-vdW-DF2": 0.01, "RPBE": 0.08, "HSE06-D3(BJ)": 0.0, "ωB97M-V": 0.01}, {"member": "InF₃(01-12)", "note": "F* + AlCl(CH₃)₂ → Cl* + AlF(CH₃)₂. The surface after is in the lowest form that was found with the ligand on that atom, and not the path's own. Its own record lists a doubt.", "r²SCAN+rVV10": -0.53, "rev-vdW-DF2": -0.59, "RPBE": -0.42, "HSE06-D3(BJ)": -0.59, "ωB97M-V": -0.55}, {"member": "LaF₃(0001)", "note": "F* + AlCl(CH₃)₂ → Cl* + AlF(CH₃)₂. Its own record lists a doubt.", "r²SCAN+rVV10": -0.37, "HSE06-D3(BJ)": -0.45, "rev-vdW-DF2": -0.35, "RPBE": -0.15, "ωB97M-V": -0.44}, {"member": "LiF(100)", "note": "F* + AlCl(CH₃)₂ → Cl* + AlF(CH₃)₂.", "r²SCAN+rVV10": 0.08, "HSE06-D3(BJ)": -0.05, "rev-vdW-DF2": 0.12, "RPBE": 0.24, "ωB97M-V": 0.04}, {"member": "MgF₂(110)", "note": "F* + AlCl(CH₃)₂ → Cl* + AlF(CH₃)₂. Once the gas had left, the ligand moved to another atom. A first search with the ligand held on the reacting atom put it 0.5 eV higher in r²SCAN+rVV10. Its own record lists a doubt.", "r²SCAN+rVV10": 0.13, "HSE06-D3(BJ)": 0.08, "rev-vdW-DF2": 0.17, "RPBE": 0.32, "ωB97M-V": 0.1}, {"member": "NiF₂(110)", "note": "F* + AlCl(CH₃)₂ → Cl* + AlF(CH₃)₂. Once the gas had left, the ligand moved to another atom. A first search with the ligand held on the reacting atom put it 0.4 eV higher in r²SCAN+rVV10. Its own record lists a doubt.", "r²SCAN+rVV10": -0.57, "HSE06-D3(BJ)": -0.54, "rev-vdW-DF2": -0.7, "RPBE": -0.47, "ωB97M-V": -0.52}, {"member": "ScF₃(100) at its fivefold site", "note": "F* + AlCl(CH₃)₂ → Cl* + AlF(CH₃)₂. Its own record lists a doubt.", "r²SCAN+rVV10": -0.18, "HSE06-D3(BJ)": -0.1, "rev-vdW-DF2": -0.11, "RPBE": 0.12, "ωB97M-V": -0.23}, {"member": "ScF₃(100) at its sixfold site", "note": "F* + AlCl(CH₃)₂ → Cl* + AlF(CH₃)₂.", "r²SCAN+rVV10": -0.17, "HSE06-D3(BJ)": -0.1, "rev-vdW-DF2": -0.11, "RPBE": 0.11, "ωB97M-V": -0.23}, {"member": "SnF₄(001)", "note": "F* + AlCl(CH₃)₂ → Cl* + AlF(CH₃)₂. Its own record lists a doubt.", "r²SCAN+rVV10": -0.51, "HSE06-D3(BJ)": -0.57, "rev-vdW-DF2": -0.57, "RPBE": -0.42}, {"member": "YF₃(010)", "note": "F* + AlCl(CH₃)₂ → Cl* + AlF(CH₃)₂.", "r²SCAN+rVV10": -0.1, "HSE06-D3(BJ)": -0.14, "rev-vdW-DF2": -0.08, "RPBE": 0.1, "ωB97M-V": -0.13}, {"member": "ZnF₂(110)", "note": "F* + AlCl(CH₃)₂ → Cl* + AlF(CH₃)₂. The surface after is in the lowest form that was found with the ligand on that atom, and not the path's own. Its own record lists a doubt.", "r²SCAN+rVV10": -0.47, "rev-vdW-DF2": -0.53, "RPBE": -0.29, "HSE06-D3(BJ)": -0.45, "ωB97M-V": -0.5}, {"member": "ZnF₂(110) with one added ZnF₂ unit", "note": "F* + AlCl(CH₃)₂ → Cl* + AlF(CH₃)₂. The surface after is in the lowest form that was found with the ligand on that atom, and not the path's own. r²SCAN+rVV10 chose that product, and in RPBE the path's own is lower. Its own record lists a doubt.", "r²SCAN+rVV10": -0.63, "rev-vdW-DF2": -0.67, "RPBE": -0.54, "HSE06-D3(BJ)": -0.67, "ωB97M-V": -0.64}, {"member": "amorphous AlF₃", "note": "F* + AlCl(CH₃)₂ → Cl* + AlF(CH₃)₂. Its own record lists a doubt.", "r²SCAN+rVV10": 0.11, "HSE06-D3(BJ)": 0.09, "rev-vdW-DF2": 0.08, "RPBE": 0.12, "ωB97M-V": 0.08}, {"member": "amorphous AlOF", "note": "F* + AlCl(CH₃)₂ → Cl* + AlF(CH₃)₂. The surfaces before and after are each in the lowest form that was found with the ligand on that atom, and not the path's own. In that form, 1 of the surface's own O has changed site. That state's energy includes this, on which the methods can differ much. Any moves count from a rebuilt surface, 0.21 eV below the prepared one in r²SCAN+rVV10, in which the Al atom has 4 F and 2 O as neighbours. An O and an F have also traded sites about 5 Å from that atom, which gives 0.05 eV of that gain. Its own record lists a doubt.", "r²SCAN+rVV10": 0.07, "rev-vdW-DF2": 0.08, "RPBE": 0.19, "HSE06-D3(BJ)": 0.03, "ωB97M-V": 0.06}, {"member": "amorphous Al₂O₃ with 7.2 F per nm²", "note": "F* + AlCl(CH₃)₂ → Cl* + AlF(CH₃)₂. It's on the prepared surface, which can rebuild to a lower form. Its own record lists a doubt.", "r²SCAN+rVV10": 0.02, "HSE06-D3(BJ)": -0.02, "rev-vdW-DF2": 0.0, "RPBE": 0.08, "ωB97M-V": -0.01}, {"member": "amorphous HfF₄", "note": "F* + AlCl(CH₃)₂ → Cl* + AlF(CH₃)₂. Its own record lists a doubt.", "r²SCAN+rVV10": -0.03, "HSE06-D3(BJ)": -0.04, "rev-vdW-DF2": -0.03, "RPBE": 0.12, "ωB97M-V": -0.04}, {"member": "amorphous HfOF₂", "note": "F* + AlCl(CH₃)₂ → Cl* + AlF(CH₃)₂. The surfaces before and after are each in the lowest form that was found with the ligand on that atom, and not the path's own. Any moves count from a rebuilt surface, 0.24 eV below the prepared one in r²SCAN+rVV10, in which the Hf atom has moved 2.1 Å and has 6 F and 1 O as neighbours. r²SCAN+rVV10 chose those forms, and in RPBE the path's own starting surface is lower, and in RPBE the path's own product is lower. Its own record lists a doubt.", "r²SCAN+rVV10": 0.03, "rev-vdW-DF2": 0.02, "RPBE": 0.1, "HSE06-D3(BJ)": 0.0, "ωB97M-V": 0.02}, {"member": "amorphous HfO₂ with 6.7 F per nm²", "note": "F* + AlCl(CH₃)₂ → Cl* + AlF(CH₃)₂. The whole face can rebuild to a lower form. The surfaces before and after are each in the lowest form that was found with the ligand on that atom, and not the path's own. Any moves count from a rebuilt surface, 0.21 eV below the prepared one in r²SCAN+rVV10, in which the Hf atom has 5 F and 1 O as neighbours. An O and an F beside that atom have traded sites. Its own record lists a doubt.", "r²SCAN+rVV10": -0.02, "rev-vdW-DF2": -0.06, "RPBE": 0.06, "HSE06-D3(BJ)": -0.11, "ωB97M-V": -0.03}, {"member": "amorphous SiO₂ with 4.1 F per nm²", "note": "F* + AlCl(CH₃)₂ → Cl* + AlF(CH₃)₂. It's on the prepared surface, which can rebuild to a lower form. Its own record lists a doubt.", "r²SCAN+rVV10": 0.36, "CCSD(T) on a cluster": 0.36, "HSE06-D3(BJ)": 0.32, "rev-vdW-DF2": 0.28, "RPBE": 0.31, "ωB97M-V": 0.33}, {"member": "amorphous ZrF₄", "note": "F* + AlCl(CH₃)₂ → Cl* + AlF(CH₃)₂. Its own record lists a doubt.", "r²SCAN+rVV10": 0.04, "HSE06-D3(BJ)": 0.04, "rev-vdW-DF2": 0.03, "RPBE": 0.13, "ωB97M-V": 0.06}, {"member": "fluorinated bixbyite In₂O₃(111), with 3.4 F per nm²", "note": "F* + AlCl(CH₃)₂ → Cl* + AlF(CH₃)₂. Its own record lists a doubt. ", "r²SCAN+rVV10": -0.6, "HSE06-D3(BJ)": -0.72, "rev-vdW-DF2": -0.61, "RPBE": -0.39, "ωB97M-V": -0.64}, {"member": "fluorinated monoclinic HfO₂(-111), with 18.3 F per nm²", "note": "F* + AlCl(CH₃)₂ → Cl* + AlF(CH₃)₂. Once the gas had left, the ligand moved to another atom. It's on the prepared surface, which can rebuild to a lower form. Its own record lists a doubt. ", "r²SCAN+rVV10": 0.13, "HSE06-D3(BJ)": 0.01, "rev-vdW-DF2": 0.09, "RPBE": 0.25, "ωB97M-V": 0.11}, {"member": "fluorinated monoclinic ZrO₂(-111), with 18.0 F per nm²", "note": "F* + AlCl(CH₃)₂ → Cl* + AlF(CH₃)₂. It's on the prepared surface, which can rebuild to a lower form. The surface after is in the lowest form that was found with the ligand on that atom, and not the path's own. Its own record lists a doubt.", "r²SCAN+rVV10": 0.19, "rev-vdW-DF2": 0.16, "RPBE": 0.34, "HSE06-D3(BJ)": 0.13, "ωB97M-V": 0.18}, {"member": "fluorinated rutile SnO₂(110), with 9.3 F per nm²", "note": "F* + AlCl(CH₃)₂ → Cl* + AlF(CH₃)₂. The gap all but closes on the way. Its own record lists a doubt.", "r²SCAN+rVV10": -0.44, "HSE06-D3(BJ)": -0.53, "rev-vdW-DF2": -0.5, "RPBE": -0.29}, {"member": "fluorinated wurtzite ZnO(10-10), with 11.9 F per nm²", "note": "F* + AlCl(CH₃)₂ → Cl* + AlF(CH₃)₂. It's on the prepared surface, which can rebuild to a lower form.", "r²SCAN+rVV10": -0.76, "HSE06-D3(BJ)": -0.79, "rev-vdW-DF2": -0.77, "RPBE": -0.63}, {"member": "fluorinated α-Al₂O₃(0001), with 10.2 F per nm²", "note": "F* + AlCl(CH₃)₂ → Cl* + AlF(CH₃)₂. It's on the prepared surface, which can rebuild to a lower form. Its own record lists a doubt.", "r²SCAN+rVV10": -0.02, "HSE06-D3(BJ)": -0.06, "rev-vdW-DF2": -0.04, "RPBE": 0.04, "ωB97M-V": -0.04}, {"member": "fluorinated α-Al₂O₃(0001), with 15.3 F per nm²", "note": "F* + AlCl(CH₃)₂ → Cl* + AlF(CH₃)₂. The surface after is in the lowest form that was found with the ligand on that atom, and not the path's own. Its own record lists a doubt.", "r²SCAN+rVV10": 0.93, "rev-vdW-DF2": 0.86, "RPBE": 1.09, "HSE06-D3(BJ)": 0.81, "ωB97M-V": 0.85}, {"member": "fluorinated β-Ga₂O₃(010), with 11.6 F per nm²", "note": "F* + AlCl(CH₃)₂ → Cl* + AlF(CH₃)₂. It's on the prepared surface, which can rebuild to a lower form. The surface after is in the lowest form that was found with the ligand on that atom, and not the path's own.", "r²SCAN+rVV10": -0.6, "rev-vdW-DF2": -0.63, "RPBE": -0.43, "HSE06-D3(BJ)": -0.68, "ωB97M-V": -0.6}, {"member": "α-AlF₃(01-12) at its fivefold site", "note": "F* + AlCl(CH₃)₂ → Cl* + AlF(CH₃)₂. Once the gas had left, the ligand moved to another atom. A first search with the ligand held on the reacting atom put it 0.6 eV higher in r²SCAN+rVV10. Its own record lists a doubt.", "r²SCAN+rVV10": 0.14, "HSE06-D3(BJ)": 0.1, "rev-vdW-DF2": 0.11, "RPBE": 0.21, "ωB97M-V": 0.1}, {"member": "α-AlF₃(01-12) at its sixfold site", "note": "F* + AlCl(CH₃)₂ → Cl* + AlF(CH₃)₂. Its own record lists a doubt.", "r²SCAN+rVV10": 0.13, "HSE06-D3(BJ)": 0.1, "rev-vdW-DF2": 0.1, "RPBE": 0.21, "ωB97M-V": 0.1}, {"member": "α-AlF₃(01-12) with one added AlF₃ unit", "note": "F* + AlCl(CH₃)₂ → Cl* + AlF(CH₃)₂. Its own record lists a doubt.", "r²SCAN+rVV10": 0.1, "HSE06-D3(BJ)": 0.08, "rev-vdW-DF2": 0.07, "RPBE": 0.09, "ωB97M-V": 0.07}, {"member": "α-AlF₃(11-20)", "note": "F* + AlCl(CH₃)₂ → Cl* + AlF(CH₃)₂. Its own record lists a doubt.", "r²SCAN+rVV10": 0.05, "HSE06-D3(BJ)": 0.04, "rev-vdW-DF2": 0.04, "RPBE": 0.16, "ωB97M-V": 0.02}, {"member": "α-cristobalite SiO₂(101) with 4.9 F per nm²", "note": "F* + AlCl(CH₃)₂ → Cl* + AlF(CH₃)₂. Its own record lists a doubt.", "r²SCAN+rVV10": 0.32, "HSE06-D3(BJ)": 0.27, "rev-vdW-DF2": 0.24, "RPBE": 0.31, "ωB97M-V": 0.29}, {"member": "β-PbF₂(111)", "note": "F* + AlCl(CH₃)₂ → Cl* + AlF(CH₃)₂. With a first anionic ligand this site rebuilds locally, which in three cases gained only 0.1 to 0.2 eV in r²SCAN+rVV10. The other methods probably differ mostly over that, and not over the exchange. The vacancy rebuilds likewise. It's on the prepared surface, which can rebuild to a lower form. Its own record lists a doubt.", "r²SCAN+rVV10": -0.7, "HSE06-D3(BJ)": -0.41, "rev-vdW-DF2": -0.13, "RPBE": 0.61, "ωB97M-V": -0.66}, {"member": "β-Si₃N₄(0001) with 6.0 F and 6.0 NH per nm²", "note": "F* + AlCl(CH₃)₂ → Cl* + AlF(CH₃)₂. Its own record lists a doubt.", "r²SCAN+rVV10": 0.44, "CCSD(T) on a cluster": 0.4, "HSE06-D3(BJ)": 0.34, "rev-vdW-DF2": 0.34, "RPBE": 0.49, "ωB97M-V": 0.39}, {"member": "β-ZrF₄(-111)", "note": "F* + AlCl(CH₃)₂ → Cl* + AlF(CH₃)₂. Its own record lists a doubt.", "r²SCAN+rVV10": 0.05, "HSE06-D3(BJ)": 0.05, "rev-vdW-DF2": 0.05, "RPBE": 0.14, "ωB97M-V": 0.08}, {"member": "β-ZrF₄(100)", "note": "F* + AlCl(CH₃)₂ → Cl* + AlF(CH₃)₂. Its own record lists a doubt.", "r²SCAN+rVV10": 0.04, "HSE06-D3(BJ)": 0.03, "rev-vdW-DF2": 0.04, "RPBE": 0.18, "ωB97M-V": 0.06}, {"member": "β-ZrF₄(100) with one added ZrF₄ unit", "note": "F* + AlCl(CH₃)₂ → Cl* + AlF(CH₃)₂. The surfaces before and after are each in the lowest form that was found with the ligand on that atom, and not the path's own. Any moves count from a rebuilt surface, 0.06 eV below the prepared one in r²SCAN+rVV10, in which the Zr atom has 6 F as neighbours. r²SCAN+rVV10 chose those forms, and in rev-vdW-DF2, RPBE and HSE06-D3(BJ) the path's own starting surface is lower, and in RPBE the path's own product is lower. Its own record lists a doubt.", "r²SCAN+rVV10": 0.04, "rev-vdW-DF2": 0.04, "RPBE": 0.12, "HSE06-D3(BJ)": 0.04, "ωB97M-V": 0.07}], "agreement": {"margin": 0.03, "all methods but RPBE and CCSD(T) on a cluster": {"on_each_member's_sign": {"agree": 31, "disagree": 1, "too_close_to_tell": 13}, "on_each_pair's_order": {"agree": 815, "disagree": 33, "too_close_to_tell": 142}}, "all methods": {"on_each_member's_sign": {"agree": 27, "disagree": 8, "too_close_to_tell": 10}, "on_each_pair's_order": {"agree": 725, "disagree": 90, "too_close_to_tell": 175}}, "HSE06-D3(BJ) against r²SCAN+rVV10": {"on_each_member's_sign": {"agree": 33, "disagree": 1, "too_close_to_tell": 11}, "on_each_pair's_order": {"agree": 844, "disagree": 23, "too_close_to_tell": 123}, "mean_difference": -0.0324, "mean_absolute_difference_as_percent_of_the_mean_size": 18.7, "mean_absolute_difference_in_changes_between_members_as_percent_of_their_mean_size": 15.1}, "rev-vdW-DF2 against r²SCAN+rVV10": {"on_each_member's_sign": {"agree": 36, "disagree": 0, "too_close_to_tell": 9}, "on_each_pair's_order": {"agree": 865, "disagree": 14, "too_close_to_tell": 111}, "mean_difference": -0.00711, "mean_absolute_difference_as_percent_of_the_mean_size": 16.1, "mean_absolute_difference_in_changes_between_members_as_percent_of_their_mean_size": 17.0}, "ωB97M-V against r²SCAN+rVV10": {"on_each_member's_sign": {"agree": 33, "disagree": 0, "too_close_to_tell": 9}, "on_each_pair's_order": {"agree": 744, "disagree": 0, "too_close_to_tell": 117}, "mean_difference": -0.0198, "mean_absolute_difference_as_percent_of_the_mean_size": 10.7, "mean_absolute_difference_in_changes_between_members_as_percent_of_their_mean_size": 7.8}, "RPBE against r²SCAN+rVV10": {"on_each_member's_sign": {"agree": 33, "disagree": 4, "too_close_to_tell": 8}, "on_each_pair's_order": {"agree": 770, "disagree": 61, "too_close_to_tell": 159}, "mean_difference": 0.148, "mean_absolute_difference_as_percent_of_the_mean_size": 52.1, "mean_absolute_difference_in_changes_between_members_as_percent_of_their_mean_size": 31.7}, "CCSD(T) on a cluster against r²SCAN+rVV10": {"on_each_member's_sign": {"agree": 2, "disagree": 0}, "on_each_pair's_order": {"agree": 1, "disagree": 0}, "mean_difference": -0.02, "mean_absolute_difference_as_percent_of_the_mean_size": 5.0, "mean_absolute_difference_in_changes_between_members_as_percent_of_their_mean_size": 50.0}}}]}